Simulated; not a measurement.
{"series": "Added H atoms in amorphous In–Ga–Zn oxides with In:Ga = 2:1", "what_changes": "Zn's share of the cations, and the rate of cooling where the members' names differ in it", "about": "These values are gathered from the members' own records, and the series may have further members that aren't given here. A pair of members is compared in the methods that have both. The methods disagree on it if two put it in opposite orders, each by more than any stated margin, and it's otherwise too close to tell if one is within that margin. Signs are counted likewise. A percentage is null where the mean size is within the margin. Agreement between methods doesn't show that they're right.", "quantities": [{"quantity": "the share of sites that aren't at charge +1 with the Fermi level at the conduction edge, before any hop, in %", "methods_and_checks": ["Plane-wave PAW DFT, in periodic amorphous cells of about 72 metal atoms that a learned potential quenched and r²SCAN relaxed. r²SCAN found the structures, and the hybrids are single points there. DD-PBE0 has 1/ε∞ of exact exchange, and HISS is a double range-separated hybrid. \"HSE06, relaxed\" is no single point, but has each structure converged again in HSE06. At each charge DFT relaxed starting structures about the site, and for a full shell that stayed there a learned potential proposed more. The lowest form at the site was taken, which needn't be the lowest in the cell. Where hops were searched, it then settled, step by step, into any lower minimum that it reaches with its electrons kept, either over less than 0.2 eV or, if that minimum is no hop away, by a way no higher than its lowest hop. Values are for the settled form unless they say otherwise. H was searched throughout one sphere, of radius 3.5 Å about an O, so its forms lie at different places. At +1 it's a hydroxyl. At −1 it was searched as H⁻ on metal, and separately as a hydroxyl beside two electrons that metals trap within 4.2 Å of the H, and a level takes the lower of those in each method unless it says otherwise. That second search mostly began by drawing two metals together as the O between them made way. It had no learned potential, hops or settling, so how fast its form arises is unknown, and charge 0 wasn't started from it. A formation energy has the Fermi level at the conduction edge, counts O from ½O₂ and H from ½H₂ at rest, and has Kumagai and Oba's correction for a charge's images. A level (q/q′) is the Fermi level at which those charges tie. Levels are counted from the same method's conduction edge in the perfect cell, with its atoms at rest, so a negative one is in the gap and a positive one in the band. A site that traps nothing in r²SCAN counts as a donor in the hybrids too, in which no search was made. From each method's conduction edge, 29 levels lay on average 0.57 eV higher in r²SCAN than in the RPA with G₀W₀'s edge, and 0.40 higher in HSE06 (19 and 14% of G₀W₀'s gap). DD-PBE0's and HISS's differed from the RPA's by 2 and 5% of it (root mean squares), though their gaps are 17% wider. In a larger sample r²SCAN's offset from the RPA was about 60% greater in Ga₂O₃ than in In-rich films, and HSE06's 35% (from seven and eight levels), so both probably understate a fall in levels with Ga. Shallow forms may ionise in a larger cell, and are commonest in films with little Ga. We found no measured thermodynamic level or formation energy of this defect in an amorphous film, so those and their trends with composition are unchecked. r²SCAN and HSE06 make H a shallow donor in crystalline ZnO, In₂O₃ and β-Ga₂O₃, as H or muonium is observed to be, while DD-PBE0 and HISS put its (+1/−1) level 0.3 eV under β-Ga₂O₃'s conduction edge. In dense amorphous InGaZnO₄ each method makes the lowest H⁺ stabler than the lowest H⁻ up to the conduction edge, in all eight cells, and in HSE06 no neutral atom was stable at any of 58 sites, as measured carriers and muons imply. A hydroxyl beside two trapped electrons, which was searched after that check, is stabler than the cell's lowest H⁺ at the edge in one of them in DD-PBE0 and HISS, and in none in r²SCAN or HSE06. With no bar set, H⁻'s filled level there (at the 50 or so sites where it stood out from the valence band) was on average 27% shallower in HSE06 than a measured state that grows with H but may be OH's, and 3 to 6% deeper in HISS and DD-PBE0. Five of hydrogen's harmonic wavenumbers in crystalline ZnO and In₂O₃ were 5.3% from measured ones in r²SCAN (root mean square, with the stretches' anharmonicity taken out), which just misses our bar of 5%. HSE06's gap of amorphous InGaZnO₄ is 21% under measured ones, and DD-PBE0's and HISS's are 8 to 9% over."], "members": [{"member": "In:Ga:Zn = 2:1:0, cooled at 10 K/ps", "note": "Of 32 sites.", "r²SCAN": 0.0, "HSE06": 0.0, "DD-PBE0": 0.0, "HISS": 3.0}, {"member": "In:Ga:Zn = 2:1:1, cooled at 10 K/ps", "note": "Of 32 sites.", "r²SCAN": 0.0, "HSE06": 0.0, "DD-PBE0": 9.0, "HISS": 6.0}, {"member": "In:Ga:Zn = 4:2:3, cooled at 10 K/ps", "note": "Of 24 sites.", "r²SCAN": 0.0, "HSE06": 0.0, "DD-PBE0": 4.0, "HISS": 4.0}, {"member": "In:Ga:Zn = 2:1:2, cooled at 10 K/ps", "note": "Of 28 sites.", "r²SCAN": 0.0, "HSE06": 0.0, "DD-PBE0": 4.0, "HISS": 4.0}, {"member": "In:Ga:Zn = 2:1:3, cooled at 10 K/ps", "note": "Of 28 sites.", "r²SCAN": 0.0, "HSE06": 0.0, "DD-PBE0": 4.0, "HISS": 4.0}], "agreement": {"margin": 14.0, "all methods": {"on_each_member's_sign": {"agree": 0, "disagree": 0, "too_close_to_tell": 5}, "on_each_pair's_order": {"agree": 0, "disagree": 0, "too_close_to_tell": 10}}, "HSE06 against r²SCAN": {"on_each_member's_sign": {"agree": 0, "disagree": 0, "too_close_to_tell": 5}, "on_each_pair's_order": {"agree": 0, "disagree": 0, "too_close_to_tell": 10}, "mean_difference": 0.0, "mean_absolute_difference_as_percent_of_the_mean_size": null, "mean_absolute_difference_in_changes_between_members_as_percent_of_their_mean_size": null}, "DD-PBE0 against r²SCAN": {"on_each_member's_sign": {"agree": 0, "disagree": 0, "too_close_to_tell": 5}, "on_each_pair's_order": {"agree": 0, "disagree": 0, "too_close_to_tell": 10}, "mean_difference": 4.2, "mean_absolute_difference_as_percent_of_the_mean_size": null, "mean_absolute_difference_in_changes_between_members_as_percent_of_their_mean_size": null}, "HISS against r²SCAN": {"on_each_member's_sign": {"agree": 0, "disagree": 0, "too_close_to_tell": 5}, "on_each_pair's_order": {"agree": 0, "disagree": 0, "too_close_to_tell": 10}, "mean_difference": 4.2, "mean_absolute_difference_as_percent_of_the_mean_size": null, "mean_absolute_difference_in_changes_between_members_as_percent_of_their_mean_size": null}}}, {"quantity": "the mean over sites of the level (+1/−1) from the conduction edge, in eV", "methods_and_checks": ["Plane-wave PAW DFT, in periodic amorphous cells of about 72 metal atoms that a learned potential quenched and r²SCAN relaxed. r²SCAN found the structures, and the hybrids are single points there. DD-PBE0 has 1/ε∞ of exact exchange, and HISS is a double range-separated hybrid. \"HSE06, relaxed\" is no single point, but has each structure converged again in HSE06. At each charge DFT relaxed starting structures about the site, and for a full shell that stayed there a learned potential proposed more. The lowest form at the site was taken, which needn't be the lowest in the cell. Where hops were searched, it then settled, step by step, into any lower minimum that it reaches with its electrons kept, either over less than 0.2 eV or, if that minimum is no hop away, by a way no higher than its lowest hop. Values are for the settled form unless they say otherwise. H was searched throughout one sphere, of radius 3.5 Å about an O, so its forms lie at different places. At +1 it's a hydroxyl. At −1 it was searched as H⁻ on metal, and separately as a hydroxyl beside two electrons that metals trap within 4.2 Å of the H, and a level takes the lower of those in each method unless it says otherwise. That second search mostly began by drawing two metals together as the O between them made way. It had no learned potential, hops or settling, so how fast its form arises is unknown, and charge 0 wasn't started from it. A formation energy has the Fermi level at the conduction edge, counts O from ½O₂ and H from ½H₂ at rest, and has Kumagai and Oba's correction for a charge's images. A level (q/q′) is the Fermi level at which those charges tie. Levels are counted from the same method's conduction edge in the perfect cell, with its atoms at rest, so a negative one is in the gap and a positive one in the band. A site that has no such form, as one that traps nothing, has no value. Two sites of a cell that give the same values, as where they lead to one form, count once. The methods share their sites, so they can agree on a difference that is only the sites' scatter, and the margin is only about one standard error of a difference. From each method's conduction edge, 29 levels lay on average 0.57 eV higher in r²SCAN than in the RPA with G₀W₀'s edge, and 0.40 higher in HSE06 (19 and 14% of G₀W₀'s gap). DD-PBE0's and HISS's differed from the RPA's by 2 and 5% of it (root mean squares), though their gaps are 17% wider. In a larger sample r²SCAN's offset from the RPA was about 60% greater in Ga₂O₃ than in In-rich films, and HSE06's 35% (from seven and eight levels), so both probably understate a fall in levels with Ga. Shallow forms may ionise in a larger cell, and are commonest in films with little Ga. We found no measured thermodynamic level or formation energy of this defect in an amorphous film, so those and their trends with composition are unchecked. r²SCAN and HSE06 make H a shallow donor in crystalline ZnO, In₂O₃ and β-Ga₂O₃, as H or muonium is observed to be, while DD-PBE0 and HISS put its (+1/−1) level 0.3 eV under β-Ga₂O₃'s conduction edge. In dense amorphous InGaZnO₄ each method makes the lowest H⁺ stabler than the lowest H⁻ up to the conduction edge, in all eight cells, and in HSE06 no neutral atom was stable at any of 58 sites, as measured carriers and muons imply. A hydroxyl beside two trapped electrons, which was searched after that check, is stabler than the cell's lowest H⁺ at the edge in one of them in DD-PBE0 and HISS, and in none in r²SCAN or HSE06. With no bar set, H⁻'s filled level there (at the 50 or so sites where it stood out from the valence band) was on average 27% shallower in HSE06 than a measured state that grows with H but may be OH's, and 3 to 6% deeper in HISS and DD-PBE0. Five of hydrogen's harmonic wavenumbers in crystalline ZnO and In₂O₃ were 5.3% from measured ones in r²SCAN (root mean square, with the stretches' anharmonicity taken out), which just misses our bar of 5%. HSE06's gap of amorphous InGaZnO₄ is 21% under measured ones, and DD-PBE0's and HISS's are 8 to 9% over."], "members": [{"member": "In:Ga:Zn = 2:1:0, cooled at 10 K/ps", "note": "Over 31 of 32 sites, with a standard error of about 0.04. At 11 of those 31 sites it rests on a form that is shallow in r²SCAN, with a filled level over the conduction edge or within 0.3 eV of it, and half or more of such forms ionised in a larger cell.", "r²SCAN": 1.13, "HSE06": 0.97, "DD-PBE0": 0.63, "HISS": 0.61, "HSE06, relaxed": 0.92}, {"member": "In:Ga:Zn = 2:1:1, cooled at 10 K/ps", "note": "Over 26 of 32 sites, with a standard error of about 0.05. At 16 of those 26 sites it rests on a form that is shallow in r²SCAN, with a filled level over the conduction edge or within 0.3 eV of it, and half or more of such forms ionised in a larger cell.", "r²SCAN": 0.93, "HSE06": 0.77, "DD-PBE0": 0.41, "HISS": 0.49, "HSE06, relaxed": 0.72}, {"member": "In:Ga:Zn = 4:2:3, cooled at 10 K/ps", "note": "Over 22 of 24 sites, with a standard error of about 0.05. At 14 of those 22 sites it rests on a form that is shallow in r²SCAN, with a filled level over the conduction edge or within 0.3 eV of it, and half or more of such forms ionised in a larger cell.", "r²SCAN": 0.97, "HSE06": 0.79, "DD-PBE0": 0.43, "HISS": 0.49, "HSE06, relaxed": 0.74}, {"member": "In:Ga:Zn = 2:1:2, cooled at 10 K/ps", "note": "Over 26 of 28 sites, with a standard error of about 0.04. At 14 of those 26 sites it rests on a form that is shallow in r²SCAN, with a filled level over the conduction edge or within 0.3 eV of it, and half or more of such forms ionised in a larger cell.", "r²SCAN": 0.97, "HSE06": 0.81, "DD-PBE0": 0.46, "HISS": 0.55, "HSE06, relaxed": 0.77}, {"member": "In:Ga:Zn = 2:1:3, cooled at 10 K/ps", "note": "Over 27 of 28 sites, with a standard error of about 0.04. At 12 of those 27 sites it rests on a form that is shallow in r²SCAN, with a filled level over the conduction edge or within 0.3 eV of it, and half or more of such forms ionised in a larger cell.", "r²SCAN": 0.92, "HSE06": 0.75, "DD-PBE0": 0.42, "HISS": 0.48, "HSE06, relaxed": 0.71}], "agreement": {"margin": 0.07, "all methods": {"on_each_member's_sign": {"agree": 5, "disagree": 0}, "on_each_pair's_order": {"agree": 3, "disagree": 0, "too_close_to_tell": 7}}, "HSE06 against r²SCAN": {"on_each_member's_sign": {"agree": 5, "disagree": 0}, "on_each_pair's_order": {"agree": 4, "disagree": 0, "too_close_to_tell": 6}, "mean_difference": -0.166, "mean_absolute_difference_as_percent_of_the_mean_size": 16.9, "mean_absolute_difference_in_changes_between_members_as_percent_of_their_mean_size": 10.9}, "DD-PBE0 against r²SCAN": {"on_each_member's_sign": {"agree": 5, "disagree": 0}, "on_each_pair's_order": {"agree": 4, "disagree": 0, "too_close_to_tell": 6}, "mean_difference": -0.514, "mean_absolute_difference_as_percent_of_the_mean_size": 52.2, "mean_absolute_difference_in_changes_between_members_as_percent_of_their_mean_size": 21.7}, "HISS against r²SCAN": {"on_each_member's_sign": {"agree": 5, "disagree": 0}, "on_each_pair's_order": {"agree": 3, "disagree": 0, "too_close_to_tell": 7}, "mean_difference": -0.46, "mean_absolute_difference_as_percent_of_the_mean_size": 46.7, "mean_absolute_difference_in_changes_between_members_as_percent_of_their_mean_size": 52.2}, "HSE06, relaxed against r²SCAN": {"on_each_member's_sign": {"agree": 5, "disagree": 0}, "on_each_pair's_order": {"agree": 4, "disagree": 0, "too_close_to_tell": 6}, "mean_difference": -0.212, "mean_absolute_difference_as_percent_of_the_mean_size": 21.5, "mean_absolute_difference_in_changes_between_members_as_percent_of_their_mean_size": 13.0}}}, {"quantity": "the mean over sites of the level (+1/−1) from the conduction edge once each charge has made the most downhill of its lowest few hops, if any, in eV", "methods_and_checks": ["Plane-wave PAW DFT, in periodic amorphous cells of about 72 metal atoms that a learned potential quenched and r²SCAN relaxed. r²SCAN found the structures, and the hybrids are single points there. DD-PBE0 has 1/ε∞ of exact exchange, and HISS is a double range-separated hybrid. \"HSE06, relaxed\" is no single point, but has each structure converged again in HSE06. At each charge DFT relaxed starting structures about the site, and for a full shell that stayed there a learned potential proposed more. The lowest form at the site was taken, which needn't be the lowest in the cell. Where hops were searched, it then settled, step by step, into any lower minimum that it reaches with its electrons kept, either over less than 0.2 eV or, if that minimum is no hop away, by a way no higher than its lowest hop. Values are for the settled form unless they say otherwise. H was searched throughout one sphere, of radius 3.5 Å about an O, so its forms lie at different places. At +1 it's a hydroxyl. At −1 it was searched as H⁻ on metal, and separately as a hydroxyl beside two electrons that metals trap within 4.2 Å of the H, and a level takes the lower of those in each method unless it says otherwise. That second search mostly began by drawing two metals together as the O between them made way. It had no learned potential, hops or settling, so how fast its form arises is unknown, and charge 0 wasn't started from it. A formation energy has the Fermi level at the conduction edge, counts O from ½O₂ and H from ½H₂ at rest, and has Kumagai and Oba's correction for a charge's images. A level (q/q′) is the Fermi level at which those charges tie. Levels are counted from the same method's conduction edge in the perfect cell, with its atoms at rest, so a negative one is in the gap and a positive one in the band. A site that has no such form, as one that traps nothing, has no value. Two sites of a cell that give the same values, as where they lead to one form, count once. The methods share their sites, so they can agree on a difference that is only the sites' scatter, and the margin is only about one standard error of a difference. From each method's conduction edge, 29 levels lay on average 0.57 eV higher in r²SCAN than in the RPA with G₀W₀'s edge, and 0.40 higher in HSE06 (19 and 14% of G₀W₀'s gap). DD-PBE0's and HISS's differed from the RPA's by 2 and 5% of it (root mean squares), though their gaps are 17% wider. In a larger sample r²SCAN's offset from the RPA was about 60% greater in Ga₂O₃ than in In-rich films, and HSE06's 35% (from seven and eight levels), so both probably understate a fall in levels with Ga. Shallow forms may ionise in a larger cell, and are commonest in films with little Ga. We found no measured thermodynamic level or formation energy of this defect in an amorphous film, so those and their trends with composition are unchecked. r²SCAN and HSE06 make H a shallow donor in crystalline ZnO, In₂O₃ and β-Ga₂O₃, as H or muonium is observed to be, while DD-PBE0 and HISS put its (+1/−1) level 0.3 eV under β-Ga₂O₃'s conduction edge. In dense amorphous InGaZnO₄ each method makes the lowest H⁺ stabler than the lowest H⁻ up to the conduction edge, in all eight cells, and in HSE06 no neutral atom was stable at any of 58 sites, as measured carriers and muons imply. A hydroxyl beside two trapped electrons, which was searched after that check, is stabler than the cell's lowest H⁺ at the edge in one of them in DD-PBE0 and HISS, and in none in r²SCAN or HSE06. With no bar set, H⁻'s filled level there (at the 50 or so sites where it stood out from the valence band) was on average 27% shallower in HSE06 than a measured state that grows with H but may be OH's, and 3 to 6% deeper in HISS and DD-PBE0. Five of hydrogen's harmonic wavenumbers in crystalline ZnO and In₂O₃ were 5.3% from measured ones in r²SCAN (root mean square, with the stretches' anharmonicity taken out), which just misses our bar of 5%. HSE06's gap of amorphous InGaZnO₄ is 21% under measured ones, and DD-PBE0's and HISS's are 8 to 9% over."], "members": [{"member": "In:Ga:Zn = 2:1:0, cooled at 10 K/ps", "note": "Over 31 of 32 sites, with a standard error of about 0.04. At 11 of those 31 sites it rests on a form that is shallow in r²SCAN, with a filled level over the conduction edge or within 0.3 eV of it, and half or more of such forms ionised in a larger cell.", "r²SCAN": 1.13, "HSE06": 0.98, "DD-PBE0": 0.64, "HISS": 0.62, "HSE06, relaxed": 0.93}, {"member": "In:Ga:Zn = 2:1:1, cooled at 10 K/ps", "note": "Over 28 of 32 sites, with a standard error of about 0.05. At 17 of those 28 sites it rests on a form that is shallow in r²SCAN, with a filled level over the conduction edge or within 0.3 eV of it, and half or more of such forms ionised in a larger cell.", "r²SCAN": 0.95, "HSE06": 0.79, "DD-PBE0": 0.44, "HISS": 0.51, "HSE06, relaxed": 0.75}, {"member": "In:Ga:Zn = 4:2:3, cooled at 10 K/ps", "note": "Over 22 of 24 sites, with a standard error of about 0.05. At 14 of those 22 sites it rests on a form that is shallow in r²SCAN, with a filled level over the conduction edge or within 0.3 eV of it, and half or more of such forms ionised in a larger cell.", "r²SCAN": 1.0, "HSE06": 0.82, "DD-PBE0": 0.46, "HISS": 0.52, "HSE06, relaxed": 0.78}, {"member": "In:Ga:Zn = 2:1:2, cooled at 10 K/ps", "note": "Over 26 of 28 sites, with a standard error of about 0.04. At 14 of those 26 sites it rests on a form that is shallow in r²SCAN, with a filled level over the conduction edge or within 0.3 eV of it, and half or more of such forms ionised in a larger cell.", "r²SCAN": 0.97, "HSE06": 0.81, "DD-PBE0": 0.47, "HISS": 0.55, "HSE06, relaxed": 0.77}, {"member": "In:Ga:Zn = 2:1:3, cooled at 10 K/ps", "note": "Over 27 of 28 sites, with a standard error of about 0.04. At 12 of those 27 sites it rests on a form that is shallow in r²SCAN, with a filled level over the conduction edge or within 0.3 eV of it, and half or more of such forms ionised in a larger cell.", "r²SCAN": 0.92, "HSE06": 0.76, "DD-PBE0": 0.42, "HISS": 0.48, "HSE06, relaxed": 0.72}], "agreement": {"margin": 0.07, "all methods": {"on_each_member's_sign": {"agree": 5, "disagree": 0}, "on_each_pair's_order": {"agree": 3, "disagree": 0, "too_close_to_tell": 7}}, "HSE06 against r²SCAN": {"on_each_member's_sign": {"agree": 5, "disagree": 0}, "on_each_pair's_order": {"agree": 4, "disagree": 0, "too_close_to_tell": 6}, "mean_difference": -0.162, "mean_absolute_difference_as_percent_of_the_mean_size": 16.3, "mean_absolute_difference_in_changes_between_members_as_percent_of_their_mean_size": 12.8}, "DD-PBE0 against r²SCAN": {"on_each_member's_sign": {"agree": 5, "disagree": 0}, "on_each_pair's_order": {"agree": 4, "disagree": 0, "too_close_to_tell": 6}, "mean_difference": -0.508, "mean_absolute_difference_as_percent_of_the_mean_size": 51.1, "mean_absolute_difference_in_changes_between_members_as_percent_of_their_mean_size": 23.4}, "HISS against r²SCAN": {"on_each_member's_sign": {"agree": 5, "disagree": 0}, "on_each_pair's_order": {"agree": 3, "disagree": 0, "too_close_to_tell": 7}, "mean_difference": -0.458, "mean_absolute_difference_as_percent_of_the_mean_size": 46.1, "mean_absolute_difference_in_changes_between_members_as_percent_of_their_mean_size": 46.8}, "HSE06, relaxed against r²SCAN": {"on_each_member's_sign": {"agree": 5, "disagree": 0}, "on_each_pair's_order": {"agree": 4, "disagree": 0, "too_close_to_tell": 6}, "mean_difference": -0.204, "mean_absolute_difference_as_percent_of_the_mean_size": 20.5, "mean_absolute_difference_in_changes_between_members_as_percent_of_their_mean_size": 8.5}}}, {"quantity": "the mean over sites of the formation energy at charge +1, in eV", "methods_and_checks": ["Plane-wave PAW DFT, in periodic amorphous cells of about 72 metal atoms that a learned potential quenched and r²SCAN relaxed. r²SCAN found the structures, and the hybrids are single points there. DD-PBE0 has 1/ε∞ of exact exchange, and HISS is a double range-separated hybrid. \"HSE06, relaxed\" is no single point, but has each structure converged again in HSE06. At each charge DFT relaxed starting structures about the site, and for a full shell that stayed there a learned potential proposed more. The lowest form at the site was taken, which needn't be the lowest in the cell. Where hops were searched, it then settled, step by step, into any lower minimum that it reaches with its electrons kept, either over less than 0.2 eV or, if that minimum is no hop away, by a way no higher than its lowest hop. Values are for the settled form unless they say otherwise. H was searched throughout one sphere, of radius 3.5 Å about an O, so its forms lie at different places. At +1 it's a hydroxyl. At −1 it was searched as H⁻ on metal, and separately as a hydroxyl beside two electrons that metals trap within 4.2 Å of the H, and a level takes the lower of those in each method unless it says otherwise. That second search mostly began by drawing two metals together as the O between them made way. It had no learned potential, hops or settling, so how fast its form arises is unknown, and charge 0 wasn't started from it. A formation energy has the Fermi level at the conduction edge, counts O from ½O₂ and H from ½H₂ at rest, and has Kumagai and Oba's correction for a charge's images. A level (q/q′) is the Fermi level at which those charges tie. Levels are counted from the same method's conduction edge in the perfect cell, with its atoms at rest, so a negative one is in the gap and a positive one in the band. A site that has no such form, as one that traps nothing, has no value. Two sites of a cell that give the same values, as where they lead to one form, count once. The methods share their sites, so they can agree on a difference that is only the sites' scatter, and the margin is only about one standard error of a difference. From each method's conduction edge, 29 levels lay on average 0.57 eV higher in r²SCAN than in the RPA with G₀W₀'s edge, and 0.40 higher in HSE06 (19 and 14% of G₀W₀'s gap). DD-PBE0's and HISS's differed from the RPA's by 2 and 5% of it (root mean squares), though their gaps are 17% wider. In a larger sample r²SCAN's offset from the RPA was about 60% greater in Ga₂O₃ than in In-rich films, and HSE06's 35% (from seven and eight levels), so both probably understate a fall in levels with Ga. Shallow forms may ionise in a larger cell, and are commonest in films with little Ga. We found no measured thermodynamic level or formation energy of this defect in an amorphous film, so those and their trends with composition are unchecked. r²SCAN and HSE06 make H a shallow donor in crystalline ZnO, In₂O₃ and β-Ga₂O₃, as H or muonium is observed to be, while DD-PBE0 and HISS put its (+1/−1) level 0.3 eV under β-Ga₂O₃'s conduction edge. In dense amorphous InGaZnO₄ each method makes the lowest H⁺ stabler than the lowest H⁻ up to the conduction edge, in all eight cells, and in HSE06 no neutral atom was stable at any of 58 sites, as measured carriers and muons imply. A hydroxyl beside two trapped electrons, which was searched after that check, is stabler than the cell's lowest H⁺ at the edge in one of them in DD-PBE0 and HISS, and in none in r²SCAN or HSE06. With no bar set, H⁻'s filled level there (at the 50 or so sites where it stood out from the valence band) was on average 27% shallower in HSE06 than a measured state that grows with H but may be OH's, and 3 to 6% deeper in HISS and DD-PBE0. Five of hydrogen's harmonic wavenumbers in crystalline ZnO and In₂O₃ were 5.3% from measured ones in r²SCAN (root mean square, with the stretches' anharmonicity taken out), which just misses our bar of 5%. HSE06's gap of amorphous InGaZnO₄ is 21% under measured ones, and DD-PBE0's and HISS's are 8 to 9% over."], "members": [{"member": "In:Ga:Zn = 2:1:0, cooled at 10 K/ps", "note": "Over 32 of 32 sites, with a standard error of about 0.04.", "r²SCAN": -1.11, "HSE06": -0.98, "DD-PBE0": -0.65, "HISS": -0.65, "HSE06, relaxed": -0.92}, {"member": "In:Ga:Zn = 2:1:1, cooled at 10 K/ps", "note": "Over 31 of 32 sites, with a standard error of about 0.04.", "r²SCAN": -0.99, "HSE06": -0.82, "DD-PBE0": -0.46, "HISS": -0.48, "HSE06, relaxed": -0.78}, {"member": "In:Ga:Zn = 4:2:3, cooled at 10 K/ps", "note": "Over 22 of 24 sites, with a standard error of about 0.03.", "r²SCAN": -1.02, "HSE06": -0.86, "DD-PBE0": -0.5, "HISS": -0.53, "HSE06, relaxed": -0.82}, {"member": "In:Ga:Zn = 2:1:2, cooled at 10 K/ps", "note": "Over 25 of 28 sites, with a standard error of about 0.05.", "r²SCAN": -1.14, "HSE06": -1.0, "DD-PBE0": -0.66, "HISS": -0.72, "HSE06, relaxed": -0.96}, {"member": "In:Ga:Zn = 2:1:3, cooled at 10 K/ps", "note": "Over 28 of 28 sites, with a standard error of about 0.04.", "r²SCAN": -0.98, "HSE06": -0.84, "DD-PBE0": -0.5, "HISS": -0.54, "HSE06, relaxed": -0.8}], "agreement": {"margin": 0.06, "all methods": {"on_each_member's_sign": {"agree": 5, "disagree": 0}, "on_each_pair's_order": {"agree": 6, "disagree": 0, "too_close_to_tell": 4}}, "HSE06 against r²SCAN": {"on_each_member's_sign": {"agree": 5, "disagree": 0}, "on_each_pair's_order": {"agree": 6, "disagree": 0, "too_close_to_tell": 4}, "mean_difference": 0.148, "mean_absolute_difference_as_percent_of_the_mean_size": 14.1, "mean_absolute_difference_in_changes_between_members_as_percent_of_their_mean_size": 22.7}, "DD-PBE0 against r²SCAN": {"on_each_member's_sign": {"agree": 5, "disagree": 0}, "on_each_pair's_order": {"agree": 6, "disagree": 0, "too_close_to_tell": 4}, "mean_difference": 0.494, "mean_absolute_difference_as_percent_of_the_mean_size": 47.1, "mean_absolute_difference_in_changes_between_members_as_percent_of_their_mean_size": 40.9}, "HISS against r²SCAN": {"on_each_member's_sign": {"agree": 5, "disagree": 0}, "on_each_pair's_order": {"agree": 6, "disagree": 0, "too_close_to_tell": 4}, "mean_difference": 0.464, "mean_absolute_difference_as_percent_of_the_mean_size": 44.3, "mean_absolute_difference_in_changes_between_members_as_percent_of_their_mean_size": 52.3}, "HSE06, relaxed against r²SCAN": {"on_each_member's_sign": {"agree": 5, "disagree": 0}, "on_each_pair's_order": {"agree": 6, "disagree": 0, "too_close_to_tell": 4}, "mean_difference": 0.192, "mean_absolute_difference_as_percent_of_the_mean_size": 18.3, "mean_absolute_difference_in_changes_between_members_as_percent_of_their_mean_size": 18.2}}}, {"quantity": "the mean over sites of the formation energy at charge −1, in eV", "methods_and_checks": ["Plane-wave PAW DFT, in periodic amorphous cells of about 72 metal atoms that a learned potential quenched and r²SCAN relaxed. r²SCAN found the structures, and the hybrids are single points there. DD-PBE0 has 1/ε∞ of exact exchange, and HISS is a double range-separated hybrid. \"HSE06, relaxed\" is no single point, but has each structure converged again in HSE06. At each charge DFT relaxed starting structures about the site, and for a full shell that stayed there a learned potential proposed more. The lowest form at the site was taken, which needn't be the lowest in the cell. Where hops were searched, it then settled, step by step, into any lower minimum that it reaches with its electrons kept, either over less than 0.2 eV or, if that minimum is no hop away, by a way no higher than its lowest hop. Values are for the settled form unless they say otherwise. H was searched throughout one sphere, of radius 3.5 Å about an O, so its forms lie at different places. At +1 it's a hydroxyl. At −1 it was searched as H⁻ on metal, and separately as a hydroxyl beside two electrons that metals trap within 4.2 Å of the H, and a level takes the lower of those in each method unless it says otherwise. That second search mostly began by drawing two metals together as the O between them made way. It had no learned potential, hops or settling, so how fast its form arises is unknown, and charge 0 wasn't started from it. A formation energy has the Fermi level at the conduction edge, counts O from ½O₂ and H from ½H₂ at rest, and has Kumagai and Oba's correction for a charge's images. A level (q/q′) is the Fermi level at which those charges tie. Levels are counted from the same method's conduction edge in the perfect cell, with its atoms at rest, so a negative one is in the gap and a positive one in the band. A site that has no such form, as one that traps nothing, has no value. Two sites of a cell that give the same values, as where they lead to one form, count once. The methods share their sites, so they can agree on a difference that is only the sites' scatter, and the margin is only about one standard error of a difference. From each method's conduction edge, 29 levels lay on average 0.57 eV higher in r²SCAN than in the RPA with G₀W₀'s edge, and 0.40 higher in HSE06 (19 and 14% of G₀W₀'s gap). DD-PBE0's and HISS's differed from the RPA's by 2 and 5% of it (root mean squares), though their gaps are 17% wider. In a larger sample r²SCAN's offset from the RPA was about 60% greater in Ga₂O₃ than in In-rich films, and HSE06's 35% (from seven and eight levels), so both probably understate a fall in levels with Ga. Shallow forms may ionise in a larger cell, and are commonest in films with little Ga. We found no measured thermodynamic level or formation energy of this defect in an amorphous film, so those and their trends with composition are unchecked. r²SCAN and HSE06 make H a shallow donor in crystalline ZnO, In₂O₃ and β-Ga₂O₃, as H or muonium is observed to be, while DD-PBE0 and HISS put its (+1/−1) level 0.3 eV under β-Ga₂O₃'s conduction edge. In dense amorphous InGaZnO₄ each method makes the lowest H⁺ stabler than the lowest H⁻ up to the conduction edge, in all eight cells, and in HSE06 no neutral atom was stable at any of 58 sites, as measured carriers and muons imply. A hydroxyl beside two trapped electrons, which was searched after that check, is stabler than the cell's lowest H⁺ at the edge in one of them in DD-PBE0 and HISS, and in none in r²SCAN or HSE06. With no bar set, H⁻'s filled level there (at the 50 or so sites where it stood out from the valence band) was on average 27% shallower in HSE06 than a measured state that grows with H but may be OH's, and 3 to 6% deeper in HISS and DD-PBE0. Five of hydrogen's harmonic wavenumbers in crystalline ZnO and In₂O₃ were 5.3% from measured ones in r²SCAN (root mean square, with the stretches' anharmonicity taken out), which just misses our bar of 5%. HSE06's gap of amorphous InGaZnO₄ is 21% under measured ones, and DD-PBE0's and HISS's are 8 to 9% over."], "members": [{"member": "In:Ga:Zn = 2:1:0, cooled at 10 K/ps", "note": "Over 31 of 32 sites, with a standard error of about 0.07. At 11 of those 31 sites it rests on a form that is shallow in r²SCAN, with a filled level over the conduction edge or within 0.3 eV of it, and half or more of such forms ionised in a larger cell.", "r²SCAN": 1.15, "HSE06": 0.96, "DD-PBE0": 0.62, "HISS": 0.58, "HSE06, relaxed": 0.92}, {"member": "In:Ga:Zn = 2:1:1, cooled at 10 K/ps", "note": "Over 27 of 32 sites, with a standard error of about 0.08. At 16 of those 27 sites it rests on a form that is shallow in r²SCAN, with a filled level over the conduction edge or within 0.3 eV of it, and half or more of such forms ionised in a larger cell.", "r²SCAN": 0.88, "HSE06": 0.73, "DD-PBE0": 0.38, "HISS": 0.52, "HSE06, relaxed": 0.68}, {"member": "In:Ga:Zn = 4:2:3, cooled at 10 K/ps", "note": "Over 24 of 24 sites, with a standard error of about 0.08. At 14 of those 24 sites it rests on a form that is shallow in r²SCAN, with a filled level over the conduction edge or within 0.3 eV of it, and half or more of such forms ionised in a larger cell.", "r²SCAN": 0.91, "HSE06": 0.71, "DD-PBE0": 0.36, "HISS": 0.46, "HSE06, relaxed": 0.67}, {"member": "In:Ga:Zn = 2:1:2, cooled at 10 K/ps", "note": "Over 27 of 28 sites, with a standard error of about 0.07. At 14 of those 27 sites it rests on a form that is shallow in r²SCAN, with a filled level over the conduction edge or within 0.3 eV of it, and half or more of such forms ionised in a larger cell.", "r²SCAN": 0.8, "HSE06": 0.61, "DD-PBE0": 0.27, "HISS": 0.36, "HSE06, relaxed": 0.57}, {"member": "In:Ga:Zn = 2:1:3, cooled at 10 K/ps", "note": "Over 27 of 28 sites, with a standard error of about 0.08. At 12 of those 27 sites it rests on a form that is shallow in r²SCAN, with a filled level over the conduction edge or within 0.3 eV of it, and half or more of such forms ionised in a larger cell.", "r²SCAN": 0.87, "HSE06": 0.67, "DD-PBE0": 0.34, "HISS": 0.43, "HSE06, relaxed": 0.63}], "agreement": {"margin": 0.12, "all methods": {"on_each_member's_sign": {"agree": 5, "disagree": 0}, "on_each_pair's_order": {"agree": 2, "disagree": 0, "too_close_to_tell": 8}}, "HSE06 against r²SCAN": {"on_each_member's_sign": {"agree": 5, "disagree": 0}, "on_each_pair's_order": {"agree": 4, "disagree": 0, "too_close_to_tell": 6}, "mean_difference": -0.186, "mean_absolute_difference_as_percent_of_the_mean_size": 20.2, "mean_absolute_difference_in_changes_between_members_as_percent_of_their_mean_size": 14.9}, "DD-PBE0 against r²SCAN": {"on_each_member's_sign": {"agree": 5, "disagree": 0}, "on_each_pair's_order": {"agree": 4, "disagree": 0, "too_close_to_tell": 6}, "mean_difference": -0.528, "mean_absolute_difference_as_percent_of_the_mean_size": 57.3, "mean_absolute_difference_in_changes_between_members_as_percent_of_their_mean_size": 13.5}, "HISS against r²SCAN": {"on_each_member's_sign": {"agree": 5, "disagree": 0}, "on_each_pair's_order": {"agree": 2, "disagree": 0, "too_close_to_tell": 8}, "mean_difference": -0.452, "mean_absolute_difference_as_percent_of_the_mean_size": 49.0, "mean_absolute_difference_in_changes_between_members_as_percent_of_their_mean_size": 58.1}, "HSE06, relaxed against r²SCAN": {"on_each_member's_sign": {"agree": 5, "disagree": 0}, "on_each_pair's_order": {"agree": 4, "disagree": 0, "too_close_to_tell": 6}, "mean_difference": -0.228, "mean_absolute_difference_as_percent_of_the_mean_size": 24.7, "mean_absolute_difference_in_changes_between_members_as_percent_of_their_mean_size": 12.2}}}, {"quantity": "the mean over sites of the highest filled Kohn–Sham level with over 8% on H, where that is near or over the valence edge, at charge −1, from the conduction edge, in eV", "methods_and_checks": ["Plane-wave PAW DFT, in periodic amorphous cells of about 72 metal atoms that a learned potential quenched and r²SCAN relaxed. r²SCAN found the structures, and the hybrids are single points there. DD-PBE0 has 1/ε∞ of exact exchange, and HISS is a double range-separated hybrid. \"HSE06, relaxed\" is no single point, but has each structure converged again in HSE06. At each charge DFT relaxed starting structures about the site, and for a full shell that stayed there a learned potential proposed more. The lowest form at the site was taken, which needn't be the lowest in the cell. Where hops were searched, it then settled, step by step, into any lower minimum that it reaches with its electrons kept, either over less than 0.2 eV or, if that minimum is no hop away, by a way no higher than its lowest hop. Values are for the settled form unless they say otherwise. H was searched throughout one sphere, of radius 3.5 Å about an O, so its forms lie at different places. At +1 it's a hydroxyl. At −1 it was searched as H⁻ on metal, and separately as a hydroxyl beside two electrons that metals trap within 4.2 Å of the H, and a level takes the lower of those in each method unless it says otherwise. That second search mostly began by drawing two metals together as the O between them made way. It had no learned potential, hops or settling, so how fast its form arises is unknown, and charge 0 wasn't started from it. A formation energy has the Fermi level at the conduction edge, counts O from ½O₂ and H from ½H₂ at rest, and has Kumagai and Oba's correction for a charge's images. A level (q/q′) is the Fermi level at which those charges tie. Levels are counted from the same method's conduction edge in the perfect cell, with its atoms at rest, so a negative one is in the gap and a positive one in the band. A site that has no such form, as one that traps nothing, has no value. Two sites of a cell that give the same values, as where they lead to one form, count once. The methods share their sites, so they can agree on a difference that is only the sites' scatter, and the margin is only about one standard error of a difference. From each method's conduction edge, 29 levels lay on average 0.57 eV higher in r²SCAN than in the RPA with G₀W₀'s edge, and 0.40 higher in HSE06 (19 and 14% of G₀W₀'s gap). DD-PBE0's and HISS's differed from the RPA's by 2 and 5% of it (root mean squares), though their gaps are 17% wider. In a larger sample r²SCAN's offset from the RPA was about 60% greater in Ga₂O₃ than in In-rich films, and HSE06's 35% (from seven and eight levels), so both probably understate a fall in levels with Ga. Shallow forms may ionise in a larger cell, and are commonest in films with little Ga. We found no measured thermodynamic level or formation energy of this defect in an amorphous film, so those and their trends with composition are unchecked. r²SCAN and HSE06 make H a shallow donor in crystalline ZnO, In₂O₃ and β-Ga₂O₃, as H or muonium is observed to be, while DD-PBE0 and HISS put its (+1/−1) level 0.3 eV under β-Ga₂O₃'s conduction edge. In dense amorphous InGaZnO₄ each method makes the lowest H⁺ stabler than the lowest H⁻ up to the conduction edge, in all eight cells, and in HSE06 no neutral atom was stable at any of 58 sites, as measured carriers and muons imply. A hydroxyl beside two trapped electrons, which was searched after that check, is stabler than the cell's lowest H⁺ at the edge in one of them in DD-PBE0 and HISS, and in none in r²SCAN or HSE06. With no bar set, H⁻'s filled level there (at the 50 or so sites where it stood out from the valence band) was on average 27% shallower in HSE06 than a measured state that grows with H but may be OH's, and 3 to 6% deeper in HISS and DD-PBE0. Five of hydrogen's harmonic wavenumbers in crystalline ZnO and In₂O₃ were 5.3% from measured ones in r²SCAN (root mean square, with the stretches' anharmonicity taken out), which just misses our bar of 5%. HSE06's gap of amorphous InGaZnO₄ is 21% under measured ones, and DD-PBE0's and HISS's are 8 to 9% over."], "members": [{"member": "In:Ga:Zn = 2:1:0, cooled at 10 K/ps", "note": "Over 24 of 32 sites, with a standard error of about 0.03. It leaves out any site whose level is buried in the valence band in one of these methods, and so may be too shallow.", "r²SCAN": -1.08, "HSE06": -1.92, "DD-PBE0": -2.68, "HISS": -2.75, "HSE06, relaxed": -1.98}, {"member": "In:Ga:Zn = 2:1:1, cooled at 10 K/ps", "note": "Over 25 of 32 sites, with a standard error of about 0.05. It leaves out any site whose level is buried in the valence band in one of these methods, and so may be too shallow.", "HSE06": -1.87, "DD-PBE0": -2.7, "HISS": -2.67, "HSE06, relaxed": -1.91}, {"member": "In:Ga:Zn = 4:2:3, cooled at 10 K/ps", "note": "Over 19 of 24 sites, with a standard error of about 0.05. It leaves out any site whose level is buried in the valence band in one of these methods, and so may be too shallow.", "HSE06": -1.8, "DD-PBE0": -2.63, "HISS": -2.6, "HSE06, relaxed": -1.85}, {"member": "In:Ga:Zn = 2:1:2, cooled at 10 K/ps", "note": "Over 24 of 28 sites, with a standard error of about 0.04. It leaves out any site whose level is buried in the valence band in one of these methods, and so may be too shallow.", "HSE06": -1.81, "DD-PBE0": -2.63, "HISS": -2.62, "HSE06, relaxed": -1.86}, {"member": "In:Ga:Zn = 2:1:3, cooled at 10 K/ps", "note": "Over 21 of 28 sites, with a standard error of about 0.05. It leaves out any site whose level is buried in the valence band in one of these methods, and so may be too shallow.", "HSE06": -1.77, "DD-PBE0": -2.54, "HISS": -2.57, "HSE06, relaxed": -1.81}], "agreement": {"margin": 0.08, "all methods": {"on_each_member's_sign": {"agree": 5, "disagree": 0}, "on_each_pair's_order": {"agree": 2, "disagree": 0, "too_close_to_tell": 8}}, "DD-PBE0 against HSE06": {"on_each_member's_sign": {"agree": 5, "disagree": 0}, "on_each_pair's_order": {"agree": 2, "disagree": 0, "too_close_to_tell": 8}, "mean_difference": -0.802, "mean_absolute_difference_as_percent_of_the_mean_size": 43.7, "mean_absolute_difference_in_changes_between_members_as_percent_of_their_mean_size": null}, "HISS against HSE06": {"on_each_member's_sign": {"agree": 5, "disagree": 0}, "on_each_pair's_order": {"agree": 4, "disagree": 0, "too_close_to_tell": 6}, "mean_difference": -0.808, "mean_absolute_difference_as_percent_of_the_mean_size": 44.1, "mean_absolute_difference_in_changes_between_members_as_percent_of_their_mean_size": null}, "HSE06, relaxed against HSE06": {"on_each_member's_sign": {"agree": 5, "disagree": 0}, "on_each_pair's_order": {"agree": 4, "disagree": 0, "too_close_to_tell": 6}, "mean_difference": -0.048, "mean_absolute_difference_as_percent_of_the_mean_size": 2.6, "mean_absolute_difference_in_changes_between_members_as_percent_of_their_mean_size": null}}}, {"quantity": "the mean over sites of the trapped electrons' Kohn–Sham level, where it's the highest filled one, at charge −1, from the conduction edge, in eV", "methods_and_checks": ["Plane-wave PAW DFT, in periodic amorphous cells of about 72 metal atoms that a learned potential quenched and r²SCAN relaxed. r²SCAN found the structures, and the hybrids are single points there. DD-PBE0 has 1/ε∞ of exact exchange, and HISS is a double range-separated hybrid. \"HSE06, relaxed\" is no single point, but has each structure converged again in HSE06. At each charge DFT relaxed starting structures about the site, and for a full shell that stayed there a learned potential proposed more. The lowest form at the site was taken, which needn't be the lowest in the cell. Where hops were searched, it then settled, step by step, into any lower minimum that it reaches with its electrons kept, either over less than 0.2 eV or, if that minimum is no hop away, by a way no higher than its lowest hop. Values are for the settled form unless they say otherwise. H was searched throughout one sphere, of radius 3.5 Å about an O, so its forms lie at different places. At +1 it's a hydroxyl. At −1 it was searched as H⁻ on metal, and separately as a hydroxyl beside two electrons that metals trap within 4.2 Å of the H, and a level takes the lower of those in each method unless it says otherwise. That second search mostly began by drawing two metals together as the O between them made way. It had no learned potential, hops or settling, so how fast its form arises is unknown, and charge 0 wasn't started from it. A formation energy has the Fermi level at the conduction edge, counts O from ½O₂ and H from ½H₂ at rest, and has Kumagai and Oba's correction for a charge's images. A level (q/q′) is the Fermi level at which those charges tie. Levels are counted from the same method's conduction edge in the perfect cell, with its atoms at rest, so a negative one is in the gap and a positive one in the band. A site that has no such form, as one that traps nothing, has no value. Two sites of a cell that give the same values, as where they lead to one form, count once. The methods share their sites, so they can agree on a difference that is only the sites' scatter, and the margin is only about one standard error of a difference. From each method's conduction edge, 29 levels lay on average 0.57 eV higher in r²SCAN than in the RPA with G₀W₀'s edge, and 0.40 higher in HSE06 (19 and 14% of G₀W₀'s gap). DD-PBE0's and HISS's differed from the RPA's by 2 and 5% of it (root mean squares), though their gaps are 17% wider. In a larger sample r²SCAN's offset from the RPA was about 60% greater in Ga₂O₃ than in In-rich films, and HSE06's 35% (from seven and eight levels), so both probably understate a fall in levels with Ga. Shallow forms may ionise in a larger cell, and are commonest in films with little Ga. We found no measured thermodynamic level or formation energy of this defect in an amorphous film, so those and their trends with composition are unchecked. r²SCAN and HSE06 make H a shallow donor in crystalline ZnO, In₂O₃ and β-Ga₂O₃, as H or muonium is observed to be, while DD-PBE0 and HISS put its (+1/−1) level 0.3 eV under β-Ga₂O₃'s conduction edge. In dense amorphous InGaZnO₄ each method makes the lowest H⁺ stabler than the lowest H⁻ up to the conduction edge, in all eight cells, and in HSE06 no neutral atom was stable at any of 58 sites, as measured carriers and muons imply. A hydroxyl beside two trapped electrons, which was searched after that check, is stabler than the cell's lowest H⁺ at the edge in one of them in DD-PBE0 and HISS, and in none in r²SCAN or HSE06. With no bar set, H⁻'s filled level there (at the 50 or so sites where it stood out from the valence band) was on average 27% shallower in HSE06 than a measured state that grows with H but may be OH's, and 3 to 6% deeper in HISS and DD-PBE0. Five of hydrogen's harmonic wavenumbers in crystalline ZnO and In₂O₃ were 5.3% from measured ones in r²SCAN (root mean square, with the stretches' anharmonicity taken out), which just misses our bar of 5%. HSE06's gap of amorphous InGaZnO₄ is 21% under measured ones, and DD-PBE0's and HISS's are 8 to 9% over."], "members": [{"member": "In:Ga:Zn = 2:1:0, cooled at 10 K/ps", "note": "Over 30 of 32 sites, with a standard error of about 0.06. It leaves out any site whose level is buried in the valence band in one of these methods, and so may be too shallow. At 17 of those 30 sites it rests on a form that is shallow in r²SCAN, with a filled level over the conduction edge or within 0.3 eV of it, and half or more of such forms ionised in a larger cell.", "r²SCAN": -0.23, "HSE06": -0.73, "DD-PBE0": -1.43, "HISS": -1.21, "HSE06, relaxed": -0.9}, {"member": "In:Ga:Zn = 2:1:1, cooled at 10 K/ps", "note": "Over 27 of 32 sites, with a standard error of about 0.08. It leaves out any site whose level is buried in the valence band in one of these methods, and so may be too shallow. At 17 of those 27 sites it rests on a form that is shallow in r²SCAN, with a filled level over the conduction edge or within 0.3 eV of it, and half or more of such forms ionised in a larger cell.", "r²SCAN": -0.23, "HSE06": -0.76, "DD-PBE0": -1.53, "HISS": -1.24, "HSE06, relaxed": -0.91}, {"member": "In:Ga:Zn = 4:2:3, cooled at 10 K/ps", "note": "Over 23 of 24 sites, with a standard error of about 0.09. It leaves out any site whose level is buried in the valence band in one of these methods, and so may be too shallow. At 16 of those 23 sites it rests on a form that is shallow in r²SCAN, with a filled level over the conduction edge or within 0.3 eV of it, and half or more of such forms ionised in a larger cell.", "r²SCAN": -0.15, "HSE06": -0.68, "DD-PBE0": -1.44, "HISS": -1.13, "HSE06, relaxed": -0.83}, {"member": "In:Ga:Zn = 2:1:2, cooled at 10 K/ps", "note": "Over 27 of 28 sites, with a standard error of about 0.08. It leaves out any site whose level is buried in the valence band in one of these methods, and so may be too shallow. At 15 of those 27 sites it rests on a form that is shallow in r²SCAN, with a filled level over the conduction edge or within 0.3 eV of it, and half or more of such forms ionised in a larger cell.", "r²SCAN": -0.2, "HSE06": -0.74, "DD-PBE0": -1.49, "HISS": -1.21, "HSE06, relaxed": -0.88}, {"member": "In:Ga:Zn = 2:1:3, cooled at 10 K/ps", "note": "Over 27 of 28 sites, with a standard error of about 0.08. It leaves out any site whose level is buried in the valence band in one of these methods, and so may be too shallow. At 14 of those 27 sites it rests on a form that is shallow in r²SCAN, with a filled level over the conduction edge or within 0.3 eV of it, and half or more of such forms ionised in a larger cell.", "r²SCAN": -0.22, "HSE06": -0.78, "DD-PBE0": -1.5, "HISS": -1.27, "HSE06, relaxed": -0.92}], "agreement": {"margin": 0.12, "all methods": {"on_each_member's_sign": {"agree": 5, "disagree": 0}, "on_each_pair's_order": {"agree": 0, "disagree": 0, "too_close_to_tell": 10}}, "HSE06 against r²SCAN": {"on_each_member's_sign": {"agree": 5, "disagree": 0}, "on_each_pair's_order": {"agree": 0, "disagree": 0, "too_close_to_tell": 10}, "mean_difference": -0.532, "mean_absolute_difference_as_percent_of_the_mean_size": 258.3, "mean_absolute_difference_in_changes_between_members_as_percent_of_their_mean_size": null}, "DD-PBE0 against r²SCAN": {"on_each_member's_sign": {"agree": 5, "disagree": 0}, "on_each_pair's_order": {"agree": 0, "disagree": 0, "too_close_to_tell": 10}, "mean_difference": -1.27, "mean_absolute_difference_as_percent_of_the_mean_size": 617.5, "mean_absolute_difference_in_changes_between_members_as_percent_of_their_mean_size": null}, "HISS against r²SCAN": {"on_each_member's_sign": {"agree": 5, "disagree": 0}, "on_each_pair's_order": {"agree": 0, "disagree": 0, "too_close_to_tell": 10}, "mean_difference": -1.01, "mean_absolute_difference_as_percent_of_the_mean_size": 488.3, "mean_absolute_difference_in_changes_between_members_as_percent_of_their_mean_size": null}, "HSE06, relaxed against r²SCAN": {"on_each_member's_sign": {"agree": 5, "disagree": 0}, "on_each_pair's_order": {"agree": 0, "disagree": 0, "too_close_to_tell": 10}, "mean_difference": -0.682, "mean_absolute_difference_as_percent_of_the_mean_size": 331.1, "mean_absolute_difference_in_changes_between_members_as_percent_of_their_mean_size": null}}}, {"quantity": "the mean over sites of the level (+1/−1) from the conduction edge with H⁻ alone at −1, in eV", "methods_and_checks": ["Plane-wave PAW DFT, in periodic amorphous cells of about 72 metal atoms that a learned potential quenched and r²SCAN relaxed. r²SCAN found the structures, and the hybrids are single points there. DD-PBE0 has 1/ε∞ of exact exchange, and HISS is a double range-separated hybrid. \"HSE06, relaxed\" is no single point, but has each structure converged again in HSE06. At each charge DFT relaxed starting structures about the site, and for a full shell that stayed there a learned potential proposed more. The lowest form at the site was taken, which needn't be the lowest in the cell. Where hops were searched, it then settled, step by step, into any lower minimum that it reaches with its electrons kept, either over less than 0.2 eV or, if that minimum is no hop away, by a way no higher than its lowest hop. Values are for the settled form unless they say otherwise. H was searched throughout one sphere, of radius 3.5 Å about an O, so its forms lie at different places. At +1 it's a hydroxyl. At −1 it was searched as H⁻ on metal, and separately as a hydroxyl beside two electrons that metals trap within 4.2 Å of the H, and a level takes the lower of those in each method unless it says otherwise. That second search mostly began by drawing two metals together as the O between them made way. It had no learned potential, hops or settling, so how fast its form arises is unknown, and charge 0 wasn't started from it. A formation energy has the Fermi level at the conduction edge, counts O from ½O₂ and H from ½H₂ at rest, and has Kumagai and Oba's correction for a charge's images. A level (q/q′) is the Fermi level at which those charges tie. Levels are counted from the same method's conduction edge in the perfect cell, with its atoms at rest, so a negative one is in the gap and a positive one in the band. A site that has no such form, as one that traps nothing, has no value. Two sites of a cell that give the same values, as where they lead to one form, count once. The methods share their sites, so they can agree on a difference that is only the sites' scatter, and the margin is only about one standard error of a difference. From each method's conduction edge, 29 levels lay on average 0.57 eV higher in r²SCAN than in the RPA with G₀W₀'s edge, and 0.40 higher in HSE06 (19 and 14% of G₀W₀'s gap). DD-PBE0's and HISS's differed from the RPA's by 2 and 5% of it (root mean squares), though their gaps are 17% wider. In a larger sample r²SCAN's offset from the RPA was about 60% greater in Ga₂O₃ than in In-rich films, and HSE06's 35% (from seven and eight levels), so both probably understate a fall in levels with Ga. Shallow forms may ionise in a larger cell, and are commonest in films with little Ga. We found no measured thermodynamic level or formation energy of this defect in an amorphous film, so those and their trends with composition are unchecked. r²SCAN and HSE06 make H a shallow donor in crystalline ZnO, In₂O₃ and β-Ga₂O₃, as H or muonium is observed to be, while DD-PBE0 and HISS put its (+1/−1) level 0.3 eV under β-Ga₂O₃'s conduction edge. In dense amorphous InGaZnO₄ each method makes the lowest H⁺ stabler than the lowest H⁻ up to the conduction edge, in all eight cells, and in HSE06 no neutral atom was stable at any of 58 sites, as measured carriers and muons imply. A hydroxyl beside two trapped electrons, which was searched after that check, is stabler than the cell's lowest H⁺ at the edge in one of them in DD-PBE0 and HISS, and in none in r²SCAN or HSE06. With no bar set, H⁻'s filled level there (at the 50 or so sites where it stood out from the valence band) was on average 27% shallower in HSE06 than a measured state that grows with H but may be OH's, and 3 to 6% deeper in HISS and DD-PBE0. Five of hydrogen's harmonic wavenumbers in crystalline ZnO and In₂O₃ were 5.3% from measured ones in r²SCAN (root mean square, with the stretches' anharmonicity taken out), which just misses our bar of 5%. HSE06's gap of amorphous InGaZnO₄ is 21% under measured ones, and DD-PBE0's and HISS's are 8 to 9% over."], "members": [{"member": "In:Ga:Zn = 2:1:0, cooled at 10 K/ps", "note": "Over 30 of 32 sites, with a standard error of about 0.04.", "r²SCAN": 1.3, "HSE06": 1.17, "DD-PBE0": 0.83, "HISS": 0.78, "HSE06, relaxed": 1.13}, {"member": "In:Ga:Zn = 2:1:1, cooled at 10 K/ps", "note": "Over 30 of 32 sites, with a standard error of about 0.03.", "r²SCAN": 1.18, "HSE06": 1.04, "DD-PBE0": 0.67, "HISS": 0.69, "HSE06, relaxed": 0.99}, {"member": "In:Ga:Zn = 4:2:3, cooled at 10 K/ps", "note": "Over 22 of 24 sites, with a standard error of about 0.05.", "r²SCAN": 1.19, "HSE06": 1.05, "DD-PBE0": 0.68, "HISS": 0.7, "HSE06, relaxed": 1.01}, {"member": "In:Ga:Zn = 2:1:2, cooled at 10 K/ps", "note": "Over 26 of 28 sites, with a standard error of about 0.03.", "r²SCAN": 1.22, "HSE06": 1.09, "DD-PBE0": 0.73, "HISS": 0.76, "HSE06, relaxed": 1.05}, {"member": "In:Ga:Zn = 2:1:3, cooled at 10 K/ps", "note": "Over 27 of 28 sites, with a standard error of about 0.04.", "r²SCAN": 1.14, "HSE06": 1.01, "DD-PBE0": 0.67, "HISS": 0.68, "HSE06, relaxed": 0.97}], "agreement": {"margin": 0.07, "all methods": {"on_each_member's_sign": {"agree": 5, "disagree": 0}, "on_each_pair's_order": {"agree": 3, "disagree": 0, "too_close_to_tell": 7}}, "HSE06 against r²SCAN": {"on_each_member's_sign": {"agree": 5, "disagree": 0}, "on_each_pair's_order": {"agree": 5, "disagree": 0, "too_close_to_tell": 5}, "mean_difference": -0.134, "mean_absolute_difference_as_percent_of_the_mean_size": 11.1, "mean_absolute_difference_in_changes_between_members_as_percent_of_their_mean_size": 8.3}, "DD-PBE0 against r²SCAN": {"on_each_member's_sign": {"agree": 5, "disagree": 0}, "on_each_pair's_order": {"agree": 4, "disagree": 0, "too_close_to_tell": 6}, "mean_difference": -0.49, "mean_absolute_difference_as_percent_of_the_mean_size": 40.6, "mean_absolute_difference_in_changes_between_members_as_percent_of_their_mean_size": 33.3}, "HISS against r²SCAN": {"on_each_member's_sign": {"agree": 5, "disagree": 0}, "on_each_pair's_order": {"agree": 4, "disagree": 0, "too_close_to_tell": 6}, "mean_difference": -0.484, "mean_absolute_difference_as_percent_of_the_mean_size": 40.1, "mean_absolute_difference_in_changes_between_members_as_percent_of_their_mean_size": 41.7}, "HSE06, relaxed against r²SCAN": {"on_each_member's_sign": {"agree": 5, "disagree": 0}, "on_each_pair's_order": {"agree": 5, "disagree": 0, "too_close_to_tell": 5}, "mean_difference": -0.176, "mean_absolute_difference_as_percent_of_the_mean_size": 14.6, "mean_absolute_difference_in_changes_between_members_as_percent_of_their_mean_size": 13.9}}}, {"quantity": "the mean over sites of the formation energy at charge −1 with H⁻ alone, in eV", "methods_and_checks": ["Plane-wave PAW DFT, in periodic amorphous cells of about 72 metal atoms that a learned potential quenched and r²SCAN relaxed. r²SCAN found the structures, and the hybrids are single points there. DD-PBE0 has 1/ε∞ of exact exchange, and HISS is a double range-separated hybrid. \"HSE06, relaxed\" is no single point, but has each structure converged again in HSE06. At each charge DFT relaxed starting structures about the site, and for a full shell that stayed there a learned potential proposed more. The lowest form at the site was taken, which needn't be the lowest in the cell. Where hops were searched, it then settled, step by step, into any lower minimum that it reaches with its electrons kept, either over less than 0.2 eV or, if that minimum is no hop away, by a way no higher than its lowest hop. Values are for the settled form unless they say otherwise. H was searched throughout one sphere, of radius 3.5 Å about an O, so its forms lie at different places. At +1 it's a hydroxyl. At −1 it was searched as H⁻ on metal, and separately as a hydroxyl beside two electrons that metals trap within 4.2 Å of the H, and a level takes the lower of those in each method unless it says otherwise. That second search mostly began by drawing two metals together as the O between them made way. It had no learned potential, hops or settling, so how fast its form arises is unknown, and charge 0 wasn't started from it. A formation energy has the Fermi level at the conduction edge, counts O from ½O₂ and H from ½H₂ at rest, and has Kumagai and Oba's correction for a charge's images. A level (q/q′) is the Fermi level at which those charges tie. Levels are counted from the same method's conduction edge in the perfect cell, with its atoms at rest, so a negative one is in the gap and a positive one in the band. A site that has no such form, as one that traps nothing, has no value. Two sites of a cell that give the same values, as where they lead to one form, count once. The methods share their sites, so they can agree on a difference that is only the sites' scatter, and the margin is only about one standard error of a difference. From each method's conduction edge, 29 levels lay on average 0.57 eV higher in r²SCAN than in the RPA with G₀W₀'s edge, and 0.40 higher in HSE06 (19 and 14% of G₀W₀'s gap). DD-PBE0's and HISS's differed from the RPA's by 2 and 5% of it (root mean squares), though their gaps are 17% wider. In a larger sample r²SCAN's offset from the RPA was about 60% greater in Ga₂O₃ than in In-rich films, and HSE06's 35% (from seven and eight levels), so both probably understate a fall in levels with Ga. Shallow forms may ionise in a larger cell, and are commonest in films with little Ga. We found no measured thermodynamic level or formation energy of this defect in an amorphous film, so those and their trends with composition are unchecked. r²SCAN and HSE06 make H a shallow donor in crystalline ZnO, In₂O₃ and β-Ga₂O₃, as H or muonium is observed to be, while DD-PBE0 and HISS put its (+1/−1) level 0.3 eV under β-Ga₂O₃'s conduction edge. In dense amorphous InGaZnO₄ each method makes the lowest H⁺ stabler than the lowest H⁻ up to the conduction edge, in all eight cells, and in HSE06 no neutral atom was stable at any of 58 sites, as measured carriers and muons imply. A hydroxyl beside two trapped electrons, which was searched after that check, is stabler than the cell's lowest H⁺ at the edge in one of them in DD-PBE0 and HISS, and in none in r²SCAN or HSE06. With no bar set, H⁻'s filled level there (at the 50 or so sites where it stood out from the valence band) was on average 27% shallower in HSE06 than a measured state that grows with H but may be OH's, and 3 to 6% deeper in HISS and DD-PBE0. Five of hydrogen's harmonic wavenumbers in crystalline ZnO and In₂O₃ were 5.3% from measured ones in r²SCAN (root mean square, with the stretches' anharmonicity taken out), which just misses our bar of 5%. HSE06's gap of amorphous InGaZnO₄ is 21% under measured ones, and DD-PBE0's and HISS's are 8 to 9% over."], "members": [{"member": "In:Ga:Zn = 2:1:0, cooled at 10 K/ps", "note": "Over 30 of 32 sites, with a standard error of about 0.06.", "r²SCAN": 1.5, "HSE06": 1.35, "DD-PBE0": 1.0, "HISS": 0.9, "HSE06, relaxed": 1.33}, {"member": "In:Ga:Zn = 2:1:1, cooled at 10 K/ps", "note": "Over 31 of 32 sites, with a standard error of about 0.04.", "r²SCAN": 1.38, "HSE06": 1.26, "DD-PBE0": 0.89, "HISS": 0.91, "HSE06, relaxed": 1.22}, {"member": "In:Ga:Zn = 4:2:3, cooled at 10 K/ps", "note": "Over 24 of 24 sites, with a standard error of about 0.09.", "r²SCAN": 1.35, "HSE06": 1.22, "DD-PBE0": 0.84, "HISS": 0.85, "HSE06, relaxed": 1.18}, {"member": "In:Ga:Zn = 2:1:2, cooled at 10 K/ps", "note": "Over 27 of 28 sites, with a standard error of about 0.06.", "r²SCAN": 1.3, "HSE06": 1.16, "DD-PBE0": 0.79, "HISS": 0.79, "HSE06, relaxed": 1.13}, {"member": "In:Ga:Zn = 2:1:3, cooled at 10 K/ps", "note": "Over 26 of 28 sites, with a standard error of about 0.06.", "r²SCAN": 1.3, "HSE06": 1.18, "DD-PBE0": 0.83, "HISS": 0.83, "HSE06, relaxed": 1.15}], "agreement": {"margin": 0.13, "all methods": {"on_each_member's_sign": {"agree": 5, "disagree": 0}, "on_each_pair's_order": {"agree": 0, "disagree": 0, "too_close_to_tell": 10}}, "HSE06 against r²SCAN": {"on_each_member's_sign": {"agree": 5, "disagree": 0}, "on_each_pair's_order": {"agree": 2, "disagree": 0, "too_close_to_tell": 8}, "mean_difference": -0.132, "mean_absolute_difference_as_percent_of_the_mean_size": 9.7, "mean_absolute_difference_in_changes_between_members_as_percent_of_their_mean_size": null}, "DD-PBE0 against r²SCAN": {"on_each_member's_sign": {"agree": 5, "disagree": 0}, "on_each_pair's_order": {"agree": 3, "disagree": 0, "too_close_to_tell": 7}, "mean_difference": -0.496, "mean_absolute_difference_as_percent_of_the_mean_size": 36.3, "mean_absolute_difference_in_changes_between_members_as_percent_of_their_mean_size": null}, "HISS against r²SCAN": {"on_each_member's_sign": {"agree": 5, "disagree": 0}, "on_each_pair's_order": {"agree": 0, "disagree": 0, "too_close_to_tell": 10}, "mean_difference": -0.51, "mean_absolute_difference_as_percent_of_the_mean_size": 37.3, "mean_absolute_difference_in_changes_between_members_as_percent_of_their_mean_size": null}, "HSE06, relaxed against r²SCAN": {"on_each_member's_sign": {"agree": 5, "disagree": 0}, "on_each_pair's_order": {"agree": 3, "disagree": 0, "too_close_to_tell": 7}, "mean_difference": -0.164, "mean_absolute_difference_as_percent_of_the_mean_size": 12.0, "mean_absolute_difference_in_changes_between_members_as_percent_of_their_mean_size": null}}}, {"quantity": "the mean over sites of the energy at charge −1 of the hydroxyl beside trapped electrons, over H⁻'s, in eV", "methods_and_checks": ["Plane-wave PAW DFT, in periodic amorphous cells of about 72 metal atoms that a learned potential quenched and r²SCAN relaxed. r²SCAN found the structures, and the hybrids are single points there. DD-PBE0 has 1/ε∞ of exact exchange, and HISS is a double range-separated hybrid. \"HSE06, relaxed\" is no single point, but has each structure converged again in HSE06. At each charge DFT relaxed starting structures about the site, and for a full shell that stayed there a learned potential proposed more. The lowest form at the site was taken, which needn't be the lowest in the cell. Where hops were searched, it then settled, step by step, into any lower minimum that it reaches with its electrons kept, either over less than 0.2 eV or, if that minimum is no hop away, by a way no higher than its lowest hop. Values are for the settled form unless they say otherwise. H was searched throughout one sphere, of radius 3.5 Å about an O, so its forms lie at different places. At +1 it's a hydroxyl. At −1 it was searched as H⁻ on metal, and separately as a hydroxyl beside two electrons that metals trap within 4.2 Å of the H, and a level takes the lower of those in each method unless it says otherwise. That second search mostly began by drawing two metals together as the O between them made way. It had no learned potential, hops or settling, so how fast its form arises is unknown, and charge 0 wasn't started from it. A formation energy has the Fermi level at the conduction edge, counts O from ½O₂ and H from ½H₂ at rest, and has Kumagai and Oba's correction for a charge's images. A level (q/q′) is the Fermi level at which those charges tie. Levels are counted from the same method's conduction edge in the perfect cell, with its atoms at rest, so a negative one is in the gap and a positive one in the band. A site that has no such form, as one that traps nothing, has no value. Two sites of a cell that give the same values, as where they lead to one form, count once. The methods share their sites, so they can agree on a difference that is only the sites' scatter, and the margin is only about one standard error of a difference. From each method's conduction edge, 29 levels lay on average 0.57 eV higher in r²SCAN than in the RPA with G₀W₀'s edge, and 0.40 higher in HSE06 (19 and 14% of G₀W₀'s gap). DD-PBE0's and HISS's differed from the RPA's by 2 and 5% of it (root mean squares), though their gaps are 17% wider. In a larger sample r²SCAN's offset from the RPA was about 60% greater in Ga₂O₃ than in In-rich films, and HSE06's 35% (from seven and eight levels), so both probably understate a fall in levels with Ga. Shallow forms may ionise in a larger cell, and are commonest in films with little Ga. We found no measured thermodynamic level or formation energy of this defect in an amorphous film, so those and their trends with composition are unchecked. r²SCAN and HSE06 make H a shallow donor in crystalline ZnO, In₂O₃ and β-Ga₂O₃, as H or muonium is observed to be, while DD-PBE0 and HISS put its (+1/−1) level 0.3 eV under β-Ga₂O₃'s conduction edge. In dense amorphous InGaZnO₄ each method makes the lowest H⁺ stabler than the lowest H⁻ up to the conduction edge, in all eight cells, and in HSE06 no neutral atom was stable at any of 58 sites, as measured carriers and muons imply. A hydroxyl beside two trapped electrons, which was searched after that check, is stabler than the cell's lowest H⁺ at the edge in one of them in DD-PBE0 and HISS, and in none in r²SCAN or HSE06. With no bar set, H⁻'s filled level there (at the 50 or so sites where it stood out from the valence band) was on average 27% shallower in HSE06 than a measured state that grows with H but may be OH's, and 3 to 6% deeper in HISS and DD-PBE0. Five of hydrogen's harmonic wavenumbers in crystalline ZnO and In₂O₃ were 5.3% from measured ones in r²SCAN (root mean square, with the stretches' anharmonicity taken out), which just misses our bar of 5%. HSE06's gap of amorphous InGaZnO₄ is 21% under measured ones, and DD-PBE0's and HISS's are 8 to 9% over."], "members": [{"member": "In:Ga:Zn = 2:1:0, cooled at 10 K/ps", "note": "Over 28 of 32 sites, with a standard error of about 0.10. At 16 of those 28 sites it rests on a form that is shallow in r²SCAN, with a filled level over the conduction edge or within 0.3 eV of it, and half or more of such forms ionised in a larger cell.", "r²SCAN": -0.28, "HSE06": -0.3, "DD-PBE0": -0.28, "HISS": -0.08, "HSE06, relaxed": -0.32}, {"member": "In:Ga:Zn = 2:1:1, cooled at 10 K/ps", "note": "Over 26 of 32 sites, with a standard error of about 0.08. At 16 of those 26 sites it rests on a form that is shallow in r²SCAN, with a filled level over the conduction edge or within 0.3 eV of it, and half or more of such forms ionised in a larger cell.", "r²SCAN": -0.49, "HSE06": -0.53, "DD-PBE0": -0.51, "HISS": -0.36, "HSE06, relaxed": -0.54}, {"member": "In:Ga:Zn = 4:2:3, cooled at 10 K/ps", "note": "Over 24 of 24 sites, with a standard error of about 0.07. At 16 of those 24 sites it rests on a form that is shallow in r²SCAN, with a filled level over the conduction edge or within 0.3 eV of it, and half or more of such forms ionised in a larger cell.", "r²SCAN": -0.41, "HSE06": -0.49, "DD-PBE0": -0.46, "HISS": -0.34, "HSE06, relaxed": -0.5}, {"member": "In:Ga:Zn = 2:1:2, cooled at 10 K/ps", "note": "Over 26 of 28 sites, with a standard error of about 0.07. At 14 of those 26 sites it rests on a form that is shallow in r²SCAN, with a filled level over the conduction edge or within 0.3 eV of it, and half or more of such forms ionised in a larger cell.", "r²SCAN": -0.47, "HSE06": -0.53, "DD-PBE0": -0.5, "HISS": -0.37, "HSE06, relaxed": -0.54}, {"member": "In:Ga:Zn = 2:1:3, cooled at 10 K/ps", "note": "Over 26 of 28 sites, with a standard error of about 0.08. At 14 of those 26 sites it rests on a form that is shallow in r²SCAN, with a filled level over the conduction edge or within 0.3 eV of it, and half or more of such forms ionised in a larger cell.", "r²SCAN": -0.42, "HSE06": -0.5, "DD-PBE0": -0.48, "HISS": -0.37, "HSE06, relaxed": -0.51}], "agreement": {"margin": 0.14, "all methods": {"on_each_member's_sign": {"agree": 4, "disagree": 0, "too_close_to_tell": 1}, "on_each_pair's_order": {"agree": 2, "disagree": 0, "too_close_to_tell": 8}}, "HSE06 against r²SCAN": {"on_each_member's_sign": {"agree": 5, "disagree": 0}, "on_each_pair's_order": {"agree": 2, "disagree": 0, "too_close_to_tell": 8}, "mean_difference": -0.056, "mean_absolute_difference_as_percent_of_the_mean_size": 13.5, "mean_absolute_difference_in_changes_between_members_as_percent_of_their_mean_size": null}, "DD-PBE0 against r²SCAN": {"on_each_member's_sign": {"agree": 5, "disagree": 0}, "on_each_pair's_order": {"agree": 2, "disagree": 0, "too_close_to_tell": 8}, "mean_difference": -0.032, "mean_absolute_difference_as_percent_of_the_mean_size": 7.7, "mean_absolute_difference_in_changes_between_members_as_percent_of_their_mean_size": null}, "HISS against r²SCAN": {"on_each_member's_sign": {"agree": 4, "disagree": 0, "too_close_to_tell": 1}, "on_each_pair's_order": {"agree": 2, "disagree": 0, "too_close_to_tell": 8}, "mean_difference": 0.11, "mean_absolute_difference_as_percent_of_the_mean_size": 26.6, "mean_absolute_difference_in_changes_between_members_as_percent_of_their_mean_size": null}, "HSE06, relaxed against r²SCAN": {"on_each_member's_sign": {"agree": 5, "disagree": 0}, "on_each_pair's_order": {"agree": 2, "disagree": 0, "too_close_to_tell": 8}, "mean_difference": -0.068, "mean_absolute_difference_as_percent_of_the_mean_size": 16.4, "mean_absolute_difference_in_changes_between_members_as_percent_of_their_mean_size": null}}}, {"quantity": "the mean over sites of the barrier of the lowest hop found at charge −1 (H moves among the metals), in eV", "methods_and_checks": ["Plane-wave PAW DFT, in periodic amorphous cells of about 72 metal atoms that a learned potential quenched and r²SCAN relaxed. r²SCAN found the structures, and the hybrids are single points there. DD-PBE0 has 1/ε∞ of exact exchange, and HISS is a double range-separated hybrid. \"HSE06, relaxed\" is no single point, but has each structure converged again in HSE06. At each charge DFT relaxed starting structures about the site, and for a full shell that stayed there a learned potential proposed more. The lowest form at the site was taken, which needn't be the lowest in the cell. Where hops were searched, it then settled, step by step, into any lower minimum that it reaches with its electrons kept, either over less than 0.2 eV or, if that minimum is no hop away, by a way no higher than its lowest hop. Values are for the settled form unless they say otherwise. H was searched throughout one sphere, of radius 3.5 Å about an O, so its forms lie at different places. At +1 it's a hydroxyl. At −1 it was searched as H⁻ on metal, and separately as a hydroxyl beside two electrons that metals trap within 4.2 Å of the H, and a level takes the lower of those in each method unless it says otherwise. That second search mostly began by drawing two metals together as the O between them made way. It had no learned potential, hops or settling, so how fast its form arises is unknown, and charge 0 wasn't started from it. A hop moves an O or H by over 1.5 Å to another site, or changes what an H is bonded to. It keeps any trapped electrons at every minimum and saddle on its way, and in r²SCAN has a barrier back of at least 0.15 eV. Its barrier is r²SCAN's highest saddle over the start, with no zero-point energy or correction for images. Where it has several, those within 0.1 eV of that one were tested too, and some lower ones, as where its prefactor is large. Its rate adds the waiting time over any of them that lengthens the wait by a quarter or more in some method. An untested one may still be the slowest. A rate is along that one way, and counts no time in any minimum but the start. A hop's end may fall further. A single hop may be undone, so these aren't the activation energies of diffusion. A hop is a site's lowest of its sort in r²SCAN, even where the defect would sooner ionise. A site has no value where none of that sort was converged, and may have none where its search suggests a lower one, so those that have one needn't be typical. Nor has it one in a method in which the hop is shallow, with a filled level at its start or a counted saddle over the conduction edge or within 0.3 eV of it. Two sites of a cell that give the same values, as where they lead to one form, count once. The methods share their sites, so they can agree on a difference that is only the sites' scatter, and the margin is only about one standard error of a difference. Against the RPA at the same structures, 36 barriers of defects with H were on average 12% lower in r²SCAN, and 7 to 8% in HSE06 and DD-PBE0, while HISS's scattered by 12%. For 24 of bare vacancies, the root mean square difference was 5% in HSE06 and DD-PBE0, 10% in r²SCAN and 14% in HISS. Converged again in cells eight times as large, in r²SCAN at the lower cutoff, 61 barriers moved by 0.10 eV (root mean square; 12% of their mean), and most where the defect rearranges the film widely. Nine more had saddles whose filled level lay over r²SCAN's conduction edge or within 0.3 eV of it, and at least four of those ionised. Even with their electrons kept at the defect, the nine fell by 25% on average (17% in HSE06 at those structures), and two by over 75%. We found no measurement of single hops in a film, or of H⁻'s, so only H⁺'s long-range diffusion was tested. For H⁺ in crystalline In₂O₃, HSE06's diffusivity at 450 °C was 6 times the measured one, within our bar of 30 times, but its activation energy was 44% (0.21 eV) too high, which misses our bar of 25%. In amorphous InGaZnO₄, HSE06's diffusivity (a geometric mean of eight cells) was off from four measured ones by a factor of 12 (from the logarithms' root mean square), within the bar of 30, being about 12 times too low at 100 °C and 19 times too high at 400. Its activation energy was 54% (0.44 eV) over the slope through those four, which misses the bar of 25%, and the other methods' were 46 to 68% over. The search was widened after the first comparison, in which HSE06 had a factor of 14 and 61%. The four are from one study, by way of a later paper's figure, of films rich in H whose ratio we took to be 1:1:1, and don't lie on one line: deuterium's slope up to 200 °C is 0.89 eV, and H's from 300 °C is 1.29. In crystalline ZnO, where we set no bar as measured slopes disagree, HSE06's diffusivity at 300 °C was about 85 times two measured ones, which traps may lower. Models of films' anneals and transistors' drift that were built on like calculations have missed their tests against measurements."], "members": [{"member": "In:Ga:Zn = 2:1:0, cooled at 10 K/ps", "note": "Over 26 of 32 sites, with a standard error of about 0.07. In r²SCAN the defect would probably ionise first at 5 of them.", "r²SCAN": 0.8, "HSE06": 0.79, "DD-PBE0": 0.8, "HISS": 0.85, "HSE06, relaxed": 0.79}, {"member": "In:Ga:Zn = 2:1:1, cooled at 10 K/ps", "note": "Over 28 of 32 sites, with a standard error of about 0.06. In r²SCAN the defect would probably ionise first at 5 of them.", "r²SCAN": 0.77, "HSE06": 0.79, "DD-PBE0": 0.79, "HISS": 0.86, "HSE06, relaxed": 0.79}, {"member": "In:Ga:Zn = 4:2:3, cooled at 10 K/ps", "note": "Over 19 of 24 sites, with a standard error of about 0.11. In r²SCAN the defect would probably ionise first at 3 of them.", "r²SCAN": 0.74, "HSE06": 0.76, "DD-PBE0": 0.77, "HISS": 0.83, "HSE06, relaxed": 0.76}, {"member": "In:Ga:Zn = 2:1:2, cooled at 10 K/ps", "note": "Over 20 of 28 sites, with a standard error of about 0.07. In r²SCAN the defect would probably ionise first at 9 of them.", "r²SCAN": 0.81, "HSE06": 0.83, "DD-PBE0": 0.84, "HISS": 0.89, "HSE06, relaxed": 0.83}, {"member": "In:Ga:Zn = 2:1:3, cooled at 10 K/ps", "note": "Over 20 of 28 sites, with a standard error of about 0.07. In r²SCAN the defect would probably ionise first at 4 of them.", "r²SCAN": 0.78, "HSE06": 0.81, "DD-PBE0": 0.81, "HISS": 0.89, "HSE06, relaxed": 0.81}], "agreement": {"margin": 0.15, "all methods": {"on_each_member's_sign": {"agree": 5, "disagree": 0}, "on_each_pair's_order": {"agree": 0, "disagree": 0, "too_close_to_tell": 10}}, "HSE06 against r²SCAN": {"on_each_member's_sign": {"agree": 5, "disagree": 0}, "on_each_pair's_order": {"agree": 0, "disagree": 0, "too_close_to_tell": 10}, "mean_difference": 0.016, "mean_absolute_difference_as_percent_of_the_mean_size": 2.6, "mean_absolute_difference_in_changes_between_members_as_percent_of_their_mean_size": null}, "DD-PBE0 against r²SCAN": {"on_each_member's_sign": {"agree": 5, "disagree": 0}, "on_each_pair's_order": {"agree": 0, "disagree": 0, "too_close_to_tell": 10}, "mean_difference": 0.022, "mean_absolute_difference_as_percent_of_the_mean_size": 2.8, "mean_absolute_difference_in_changes_between_members_as_percent_of_their_mean_size": null}, "HISS against r²SCAN": {"on_each_member's_sign": {"agree": 5, "disagree": 0}, "on_each_pair's_order": {"agree": 0, "disagree": 0, "too_close_to_tell": 10}, "mean_difference": 0.084, "mean_absolute_difference_as_percent_of_the_mean_size": 10.8, "mean_absolute_difference_in_changes_between_members_as_percent_of_their_mean_size": null}, "HSE06, relaxed against r²SCAN": {"on_each_member's_sign": {"agree": 5, "disagree": 0}, "on_each_pair's_order": {"agree": 0, "disagree": 0, "too_close_to_tell": 10}, "mean_difference": 0.016, "mean_absolute_difference_as_percent_of_the_mean_size": 2.6, "mean_absolute_difference_in_changes_between_members_as_percent_of_their_mean_size": null}}}, {"quantity": "the mean over sites of log10 of the rate per second of the lowest hop found at charge −1 (H moves among the metals), at 400 °C", "methods_and_checks": ["Plane-wave PAW DFT, in periodic amorphous cells of about 72 metal atoms that a learned potential quenched and r²SCAN relaxed. r²SCAN found the structures, and the hybrids are single points there. DD-PBE0 has 1/ε∞ of exact exchange, and HISS is a double range-separated hybrid. \"HSE06, relaxed\" is no single point, but has each structure converged again in HSE06. At each charge DFT relaxed starting structures about the site, and for a full shell that stayed there a learned potential proposed more. The lowest form at the site was taken, which needn't be the lowest in the cell. Where hops were searched, it then settled, step by step, into any lower minimum that it reaches with its electrons kept, either over less than 0.2 eV or, if that minimum is no hop away, by a way no higher than its lowest hop. Values are for the settled form unless they say otherwise. H was searched throughout one sphere, of radius 3.5 Å about an O, so its forms lie at different places. At +1 it's a hydroxyl. At −1 it was searched as H⁻ on metal, and separately as a hydroxyl beside two electrons that metals trap within 4.2 Å of the H, and a level takes the lower of those in each method unless it says otherwise. That second search mostly began by drawing two metals together as the O between them made way. It had no learned potential, hops or settling, so how fast its form arises is unknown, and charge 0 wasn't started from it. A hop moves an O or H by over 1.5 Å to another site, or changes what an H is bonded to. It keeps any trapped electrons at every minimum and saddle on its way, and in r²SCAN has a barrier back of at least 0.15 eV. Its barrier is r²SCAN's highest saddle over the start, with no zero-point energy or correction for images. Where it has several, those within 0.1 eV of that one were tested too, and some lower ones, as where its prefactor is large. Its rate adds the waiting time over any of them that lengthens the wait by a quarter or more in some method. An untested one may still be the slowest. A rate is along that one way, and counts no time in any minimum but the start. A hop's end may fall further. A single hop may be undone, so these aren't the activation energies of diffusion. A hop is a site's lowest of its sort in r²SCAN, even where the defect would sooner ionise. A site has no value where none of that sort was converged, and may have none where its search suggests a lower one, so those that have one needn't be typical. Nor has it one in a method in which the hop is shallow, with a filled level at its start or a counted saddle over the conduction edge or within 0.3 eV of it. Rates are from harmonic transition-state theory with quantum modes and no thermal expansion, times Skodje and Truhlar's tunnelling factor for a parabolic barrier. A prefactor is one saddle's rate divided by exp(−barrier/kT), so it includes the zero-point energy, which the barrier leaves out. Every method's rate has r²SCAN's prefactor, in which any other mode within 15 cm⁻¹ of zero counts as 15. Two sites of a cell that give the same values, as where they lead to one form, count once. The methods share their sites, so they can agree on a difference that is only the sites' scatter, and the margin is only about one standard error of a difference. Against the RPA at the same structures, 36 barriers of defects with H were on average 12% lower in r²SCAN, and 7 to 8% in HSE06 and DD-PBE0, while HISS's scattered by 12%. For 24 of bare vacancies, the root mean square difference was 5% in HSE06 and DD-PBE0, 10% in r²SCAN and 14% in HISS. Converged again in cells eight times as large, in r²SCAN at the lower cutoff, 61 barriers moved by 0.10 eV (root mean square; 12% of their mean), and most where the defect rearranges the film widely. Nine more had saddles whose filled level lay over r²SCAN's conduction edge or within 0.3 eV of it, and at least four of those ionised. Even with their electrons kept at the defect, the nine fell by 25% on average (17% in HSE06 at those structures), and two by over 75%. We found no measurement of single hops in a film, or of H⁻'s, so only H⁺'s long-range diffusion was tested. For H⁺ in crystalline In₂O₃, HSE06's diffusivity at 450 °C was 6 times the measured one, within our bar of 30 times, but its activation energy was 44% (0.21 eV) too high, which misses our bar of 25%. In amorphous InGaZnO₄, HSE06's diffusivity (a geometric mean of eight cells) was off from four measured ones by a factor of 12 (from the logarithms' root mean square), within the bar of 30, being about 12 times too low at 100 °C and 19 times too high at 400. Its activation energy was 54% (0.44 eV) over the slope through those four, which misses the bar of 25%, and the other methods' were 46 to 68% over. The search was widened after the first comparison, in which HSE06 had a factor of 14 and 61%. The four are from one study, by way of a later paper's figure, of films rich in H whose ratio we took to be 1:1:1, and don't lie on one line: deuterium's slope up to 200 °C is 0.89 eV, and H's from 300 °C is 1.29. In crystalline ZnO, where we set no bar as measured slopes disagree, HSE06's diffusivity at 300 °C was about 85 times two measured ones, which traps may lower. Models of films' anneals and transistors' drift that were built on like calculations have missed their tests against measurements."], "members": [{"member": "In:Ga:Zn = 2:1:0, cooled at 10 K/ps", "note": "Over 26 of 32 sites, with a standard error of about 0.47. In r²SCAN the defect would probably ionise first at 5 of them. At 1 of the 32 sites the hop is too fast for the theory in some method, and the mean takes its formula's rate all the same, up to kT/h.", "r²SCAN": 7.3, "HSE06": 7.4, "DD-PBE0": 7.3, "HISS": 7.0, "HSE06, relaxed": 7.3}, {"member": "In:Ga:Zn = 2:1:1, cooled at 10 K/ps", "note": "Over 28 of 32 sites, with a standard error of about 0.42. In r²SCAN the defect would probably ionise first at 5 of them.", "r²SCAN": 7.4, "HSE06": 7.3, "DD-PBE0": 7.3, "HISS": 6.7, "HSE06, relaxed": 7.3}, {"member": "In:Ga:Zn = 4:2:3, cooled at 10 K/ps", "note": "Over 19 of 24 sites, with a standard error of about 0.72. In r²SCAN the defect would probably ionise first at 3 of them.", "r²SCAN": 7.6, "HSE06": 7.4, "DD-PBE0": 7.3, "HISS": 6.8, "HSE06, relaxed": 7.4}, {"member": "In:Ga:Zn = 2:1:2, cooled at 10 K/ps", "note": "Over 20 of 28 sites, with a standard error of about 0.52. In r²SCAN the defect would probably ionise first at 9 of them.", "r²SCAN": 7.3, "HSE06": 7.1, "DD-PBE0": 7.1, "HISS": 6.7, "HSE06, relaxed": 7.1}, {"member": "In:Ga:Zn = 2:1:3, cooled at 10 K/ps", "note": "Over 20 of 28 sites, with a standard error of about 0.53. In r²SCAN the defect would probably ionise first at 4 of them.", "r²SCAN": 7.7, "HSE06": 7.5, "DD-PBE0": 7.4, "HISS": 6.8, "HSE06, relaxed": 7.5}], "agreement": {"margin": 1.03, "all methods": {"on_each_member's_sign": {"agree": 5, "disagree": 0}, "on_each_pair's_order": {"agree": 0, "disagree": 0, "too_close_to_tell": 10}}, "HSE06 against r²SCAN": {"on_each_member's_sign": {"agree": 5, "disagree": 0}, "on_each_pair's_order": {"agree": 0, "disagree": 0, "too_close_to_tell": 10}, "mean_difference": -0.12, "mean_absolute_difference_as_percent_of_the_mean_size": 2.1, "mean_absolute_difference_in_changes_between_members_as_percent_of_their_mean_size": null}, "DD-PBE0 against r²SCAN": {"on_each_member's_sign": {"agree": 5, "disagree": 0}, "on_each_pair's_order": {"agree": 0, "disagree": 0, "too_close_to_tell": 10}, "mean_difference": -0.18, "mean_absolute_difference_as_percent_of_the_mean_size": 2.4, "mean_absolute_difference_in_changes_between_members_as_percent_of_their_mean_size": null}, "HISS against r²SCAN": {"on_each_member's_sign": {"agree": 5, "disagree": 0}, "on_each_pair's_order": {"agree": 0, "disagree": 0, "too_close_to_tell": 10}, "mean_difference": -0.66, "mean_absolute_difference_as_percent_of_the_mean_size": 8.8, "mean_absolute_difference_in_changes_between_members_as_percent_of_their_mean_size": null}, "HSE06, relaxed against r²SCAN": {"on_each_member's_sign": {"agree": 5, "disagree": 0}, "on_each_pair's_order": {"agree": 0, "disagree": 0, "too_close_to_tell": 10}, "mean_difference": -0.14, "mean_absolute_difference_as_percent_of_the_mean_size": 1.9, "mean_absolute_difference_in_changes_between_members_as_percent_of_their_mean_size": null}}}, {"quantity": "the mean over sites of the barrier of the lowest hop found at charge +1 (the proton moves to another O), in eV", "methods_and_checks": ["Plane-wave PAW DFT, in periodic amorphous cells of about 72 metal atoms that a learned potential quenched and r²SCAN relaxed. r²SCAN found the structures, and the hybrids are single points there. DD-PBE0 has 1/ε∞ of exact exchange, and HISS is a double range-separated hybrid. \"HSE06, relaxed\" is no single point, but has each structure converged again in HSE06. At each charge DFT relaxed starting structures about the site, and for a full shell that stayed there a learned potential proposed more. The lowest form at the site was taken, which needn't be the lowest in the cell. Where hops were searched, it then settled, step by step, into any lower minimum that it reaches with its electrons kept, either over less than 0.2 eV or, if that minimum is no hop away, by a way no higher than its lowest hop. Values are for the settled form unless they say otherwise. H was searched throughout one sphere, of radius 3.5 Å about an O, so its forms lie at different places. At +1 it's a hydroxyl. At −1 it was searched as H⁻ on metal, and separately as a hydroxyl beside two electrons that metals trap within 4.2 Å of the H, and a level takes the lower of those in each method unless it says otherwise. That second search mostly began by drawing two metals together as the O between them made way. It had no learned potential, hops or settling, so how fast its form arises is unknown, and charge 0 wasn't started from it. A hop moves an O or H by over 1.5 Å to another site, or changes what an H is bonded to. It keeps any trapped electrons at every minimum and saddle on its way, and in r²SCAN has a barrier back of at least 0.15 eV. Its barrier is r²SCAN's highest saddle over the start, with no zero-point energy or correction for images. Where it has several, those within 0.1 eV of that one were tested too, and some lower ones, as where its prefactor is large. Its rate adds the waiting time over any of them that lengthens the wait by a quarter or more in some method. An untested one may still be the slowest. A rate is along that one way, and counts no time in any minimum but the start. A hop's end may fall further. A single hop may be undone, so these aren't the activation energies of diffusion. A hop is a site's lowest of its sort in r²SCAN, even where the defect would sooner ionise. A site has no value where none of that sort was converged, and may have none where its search suggests a lower one, so those that have one needn't be typical. Nor has it one in a method in which the hop is shallow, with a filled level at its start or a counted saddle over the conduction edge or within 0.3 eV of it. Two sites of a cell that give the same values, as where they lead to one form, count once. The methods share their sites, so they can agree on a difference that is only the sites' scatter, and the margin is only about one standard error of a difference. Against the RPA at the same structures, 36 barriers of defects with H were on average 12% lower in r²SCAN, and 7 to 8% in HSE06 and DD-PBE0, while HISS's scattered by 12%. For 24 of bare vacancies, the root mean square difference was 5% in HSE06 and DD-PBE0, 10% in r²SCAN and 14% in HISS. Converged again in cells eight times as large, in r²SCAN at the lower cutoff, 61 barriers moved by 0.10 eV (root mean square; 12% of their mean), and most where the defect rearranges the film widely. Nine more had saddles whose filled level lay over r²SCAN's conduction edge or within 0.3 eV of it, and at least four of those ionised. Even with their electrons kept at the defect, the nine fell by 25% on average (17% in HSE06 at those structures), and two by over 75%. We found no measurement of single hops in a film, or of H⁻'s, so only H⁺'s long-range diffusion was tested. For H⁺ in crystalline In₂O₃, HSE06's diffusivity at 450 °C was 6 times the measured one, within our bar of 30 times, but its activation energy was 44% (0.21 eV) too high, which misses our bar of 25%. In amorphous InGaZnO₄, HSE06's diffusivity (a geometric mean of eight cells) was off from four measured ones by a factor of 12 (from the logarithms' root mean square), within the bar of 30, being about 12 times too low at 100 °C and 19 times too high at 400. Its activation energy was 54% (0.44 eV) over the slope through those four, which misses the bar of 25%, and the other methods' were 46 to 68% over. The search was widened after the first comparison, in which HSE06 had a factor of 14 and 61%. The four are from one study, by way of a later paper's figure, of films rich in H whose ratio we took to be 1:1:1, and don't lie on one line: deuterium's slope up to 200 °C is 0.89 eV, and H's from 300 °C is 1.29. In crystalline ZnO, where we set no bar as measured slopes disagree, HSE06's diffusivity at 300 °C was about 85 times two measured ones, which traps may lower. Models of films' anneals and transistors' drift that were built on like calculations have missed their tests against measurements."], "members": [{"member": "In:Ga:Zn = 2:1:0, cooled at 10 K/ps", "note": "Over 31 of 32 sites, with a standard error of about 0.05.", "r²SCAN": 0.69, "HSE06": 0.74, "DD-PBE0": 0.75, "HISS": 0.83, "HSE06, relaxed": 0.74}, {"member": "In:Ga:Zn = 2:1:1, cooled at 10 K/ps", "note": "Over 29 of 32 sites, with a standard error of about 0.05.", "r²SCAN": 0.69, "HSE06": 0.71, "DD-PBE0": 0.72, "HISS": 0.77, "HSE06, relaxed": 0.71}, {"member": "In:Ga:Zn = 4:2:3, cooled at 10 K/ps", "note": "Over 17 of 24 sites, with a standard error of about 0.07.", "r²SCAN": 0.66, "HSE06": 0.69, "DD-PBE0": 0.7, "HISS": 0.74, "HSE06, relaxed": 0.69}, {"member": "In:Ga:Zn = 2:1:2, cooled at 10 K/ps", "note": "Over 22 of 28 sites, with a standard error of about 0.05.", "r²SCAN": 0.69, "HSE06": 0.76, "DD-PBE0": 0.77, "HISS": 0.87, "HSE06, relaxed": 0.76}, {"member": "In:Ga:Zn = 2:1:3, cooled at 10 K/ps", "note": "Over 25 of 28 sites, with a standard error of about 0.04.", "r²SCAN": 0.52, "HSE06": 0.54, "DD-PBE0": 0.54, "HISS": 0.59, "HSE06, relaxed": 0.54}], "agreement": {"margin": 0.1, "all methods": {"on_each_member's_sign": {"agree": 5, "disagree": 0}, "on_each_pair's_order": {"agree": 4, "disagree": 0, "too_close_to_tell": 6}}, "HSE06 against r²SCAN": {"on_each_member's_sign": {"agree": 5, "disagree": 0}, "on_each_pair's_order": {"agree": 4, "disagree": 0, "too_close_to_tell": 6}, "mean_difference": 0.038, "mean_absolute_difference_as_percent_of_the_mean_size": 5.8, "mean_absolute_difference_in_changes_between_members_as_percent_of_their_mean_size": null}, "DD-PBE0 against r²SCAN": {"on_each_member's_sign": {"agree": 5, "disagree": 0}, "on_each_pair's_order": {"agree": 4, "disagree": 0, "too_close_to_tell": 6}, "mean_difference": 0.046, "mean_absolute_difference_as_percent_of_the_mean_size": 7.1, "mean_absolute_difference_in_changes_between_members_as_percent_of_their_mean_size": null}, "HISS against r²SCAN": {"on_each_member's_sign": {"agree": 5, "disagree": 0}, "on_each_pair's_order": {"agree": 4, "disagree": 0, "too_close_to_tell": 6}, "mean_difference": 0.11, "mean_absolute_difference_as_percent_of_the_mean_size": 16.9, "mean_absolute_difference_in_changes_between_members_as_percent_of_their_mean_size": null}, "HSE06, relaxed against r²SCAN": {"on_each_member's_sign": {"agree": 5, "disagree": 0}, "on_each_pair's_order": {"agree": 4, "disagree": 0, "too_close_to_tell": 6}, "mean_difference": 0.038, "mean_absolute_difference_as_percent_of_the_mean_size": 5.8, "mean_absolute_difference_in_changes_between_members_as_percent_of_their_mean_size": null}}}, {"quantity": "the mean over sites of log10 of the rate per second of the lowest hop found at charge +1 (the proton moves to another O), at 400 °C", "methods_and_checks": ["Plane-wave PAW DFT, in periodic amorphous cells of about 72 metal atoms that a learned potential quenched and r²SCAN relaxed. r²SCAN found the structures, and the hybrids are single points there. DD-PBE0 has 1/ε∞ of exact exchange, and HISS is a double range-separated hybrid. \"HSE06, relaxed\" is no single point, but has each structure converged again in HSE06. At each charge DFT relaxed starting structures about the site, and for a full shell that stayed there a learned potential proposed more. The lowest form at the site was taken, which needn't be the lowest in the cell. Where hops were searched, it then settled, step by step, into any lower minimum that it reaches with its electrons kept, either over less than 0.2 eV or, if that minimum is no hop away, by a way no higher than its lowest hop. Values are for the settled form unless they say otherwise. H was searched throughout one sphere, of radius 3.5 Å about an O, so its forms lie at different places. At +1 it's a hydroxyl. At −1 it was searched as H⁻ on metal, and separately as a hydroxyl beside two electrons that metals trap within 4.2 Å of the H, and a level takes the lower of those in each method unless it says otherwise. That second search mostly began by drawing two metals together as the O between them made way. It had no learned potential, hops or settling, so how fast its form arises is unknown, and charge 0 wasn't started from it. A hop moves an O or H by over 1.5 Å to another site, or changes what an H is bonded to. It keeps any trapped electrons at every minimum and saddle on its way, and in r²SCAN has a barrier back of at least 0.15 eV. Its barrier is r²SCAN's highest saddle over the start, with no zero-point energy or correction for images. Where it has several, those within 0.1 eV of that one were tested too, and some lower ones, as where its prefactor is large. Its rate adds the waiting time over any of them that lengthens the wait by a quarter or more in some method. An untested one may still be the slowest. A rate is along that one way, and counts no time in any minimum but the start. A hop's end may fall further. A single hop may be undone, so these aren't the activation energies of diffusion. A hop is a site's lowest of its sort in r²SCAN, even where the defect would sooner ionise. A site has no value where none of that sort was converged, and may have none where its search suggests a lower one, so those that have one needn't be typical. Nor has it one in a method in which the hop is shallow, with a filled level at its start or a counted saddle over the conduction edge or within 0.3 eV of it. Rates are from harmonic transition-state theory with quantum modes and no thermal expansion, times Skodje and Truhlar's tunnelling factor for a parabolic barrier. A prefactor is one saddle's rate divided by exp(−barrier/kT), so it includes the zero-point energy, which the barrier leaves out. Every method's rate has r²SCAN's prefactor, in which any other mode within 15 cm⁻¹ of zero counts as 15. Two sites of a cell that give the same values, as where they lead to one form, count once. The methods share their sites, so they can agree on a difference that is only the sites' scatter, and the margin is only about one standard error of a difference. Against the RPA at the same structures, 36 barriers of defects with H were on average 12% lower in r²SCAN, and 7 to 8% in HSE06 and DD-PBE0, while HISS's scattered by 12%. For 24 of bare vacancies, the root mean square difference was 5% in HSE06 and DD-PBE0, 10% in r²SCAN and 14% in HISS. Converged again in cells eight times as large, in r²SCAN at the lower cutoff, 61 barriers moved by 0.10 eV (root mean square; 12% of their mean), and most where the defect rearranges the film widely. Nine more had saddles whose filled level lay over r²SCAN's conduction edge or within 0.3 eV of it, and at least four of those ionised. Even with their electrons kept at the defect, the nine fell by 25% on average (17% in HSE06 at those structures), and two by over 75%. We found no measurement of single hops in a film, or of H⁻'s, so only H⁺'s long-range diffusion was tested. For H⁺ in crystalline In₂O₃, HSE06's diffusivity at 450 °C was 6 times the measured one, within our bar of 30 times, but its activation energy was 44% (0.21 eV) too high, which misses our bar of 25%. In amorphous InGaZnO₄, HSE06's diffusivity (a geometric mean of eight cells) was off from four measured ones by a factor of 12 (from the logarithms' root mean square), within the bar of 30, being about 12 times too low at 100 °C and 19 times too high at 400. Its activation energy was 54% (0.44 eV) over the slope through those four, which misses the bar of 25%, and the other methods' were 46 to 68% over. The search was widened after the first comparison, in which HSE06 had a factor of 14 and 61%. The four are from one study, by way of a later paper's figure, of films rich in H whose ratio we took to be 1:1:1, and don't lie on one line: deuterium's slope up to 200 °C is 0.89 eV, and H's from 300 °C is 1.29. In crystalline ZnO, where we set no bar as measured slopes disagree, HSE06's diffusivity at 300 °C was about 85 times two measured ones, which traps may lower. Models of films' anneals and transistors' drift that were built on like calculations have missed their tests against measurements."], "members": [{"member": "In:Ga:Zn = 2:1:0, cooled at 10 K/ps", "note": "Over 30 of 32 sites, with a standard error of about 0.36.", "r²SCAN": 8.4, "HSE06": 8.1, "DD-PBE0": 8.0, "HISS": 7.4, "HSE06, relaxed": 8.1}, {"member": "In:Ga:Zn = 2:1:1, cooled at 10 K/ps", "note": "Over 29 of 32 sites, with a standard error of about 0.42.", "r²SCAN": 8.3, "HSE06": 8.2, "DD-PBE0": 8.1, "HISS": 7.7, "HSE06, relaxed": 8.2}, {"member": "In:Ga:Zn = 4:2:3, cooled at 10 K/ps", "note": "Over 17 of 24 sites, with a standard error of about 0.49.", "r²SCAN": 8.6, "HSE06": 8.4, "DD-PBE0": 8.3, "HISS": 8.0, "HSE06, relaxed": 8.4}, {"member": "In:Ga:Zn = 2:1:2, cooled at 10 K/ps", "note": "Over 22 of 28 sites, with a standard error of about 0.43. At 1 of the 28 sites the hop is too fast for the theory in some method, and the mean takes its formula's rate all the same, up to kT/h.", "r²SCAN": 8.5, "HSE06": 8.0, "DD-PBE0": 7.9, "HISS": 7.2, "HSE06, relaxed": 8.0}, {"member": "In:Ga:Zn = 2:1:3, cooled at 10 K/ps", "note": "Over 25 of 28 sites, with a standard error of about 0.26.", "r²SCAN": 9.5, "HSE06": 9.4, "DD-PBE0": 9.4, "HISS": 9.0, "HSE06, relaxed": 9.4}], "agreement": {"margin": 0.69, "all methods": {"on_each_member's_sign": {"agree": 5, "disagree": 0}, "on_each_pair's_order": {"agree": 4, "disagree": 0, "too_close_to_tell": 6}}, "HSE06 against r²SCAN": {"on_each_member's_sign": {"agree": 5, "disagree": 0}, "on_each_pair's_order": {"agree": 4, "disagree": 0, "too_close_to_tell": 6}, "mean_difference": -0.24, "mean_absolute_difference_as_percent_of_the_mean_size": 2.8, "mean_absolute_difference_in_changes_between_members_as_percent_of_their_mean_size": null}, "DD-PBE0 against r²SCAN": {"on_each_member's_sign": {"agree": 5, "disagree": 0}, "on_each_pair's_order": {"agree": 4, "disagree": 0, "too_close_to_tell": 6}, "mean_difference": -0.32, "mean_absolute_difference_as_percent_of_the_mean_size": 3.7, "mean_absolute_difference_in_changes_between_members_as_percent_of_their_mean_size": null}, "HISS against r²SCAN": {"on_each_member's_sign": {"agree": 5, "disagree": 0}, "on_each_pair's_order": {"agree": 4, "disagree": 0, "too_close_to_tell": 6}, "mean_difference": -0.8, "mean_absolute_difference_as_percent_of_the_mean_size": 9.2, "mean_absolute_difference_in_changes_between_members_as_percent_of_their_mean_size": null}, "HSE06, relaxed against r²SCAN": {"on_each_member's_sign": {"agree": 5, "disagree": 0}, "on_each_pair's_order": {"agree": 4, "disagree": 0, "too_close_to_tell": 6}, "mean_difference": -0.24, "mean_absolute_difference_as_percent_of_the_mean_size": 2.8, "mean_absolute_difference_in_changes_between_members_as_percent_of_their_mean_size": null}}}, {"quantity": "the mean over sites of the barrier of the lowest hop found at charge −1 (from H on metal to a hydroxyl), in eV", "methods_and_checks": ["Plane-wave PAW DFT, in periodic amorphous cells of about 72 metal atoms that a learned potential quenched and r²SCAN relaxed. r²SCAN found the structures, and the hybrids are single points there. DD-PBE0 has 1/ε∞ of exact exchange, and HISS is a double range-separated hybrid. \"HSE06, relaxed\" is no single point, but has each structure converged again in HSE06. At each charge DFT relaxed starting structures about the site, and for a full shell that stayed there a learned potential proposed more. The lowest form at the site was taken, which needn't be the lowest in the cell. Where hops were searched, it then settled, step by step, into any lower minimum that it reaches with its electrons kept, either over less than 0.2 eV or, if that minimum is no hop away, by a way no higher than its lowest hop. Values are for the settled form unless they say otherwise. H was searched throughout one sphere, of radius 3.5 Å about an O, so its forms lie at different places. At +1 it's a hydroxyl. At −1 it was searched as H⁻ on metal, and separately as a hydroxyl beside two electrons that metals trap within 4.2 Å of the H, and a level takes the lower of those in each method unless it says otherwise. That second search mostly began by drawing two metals together as the O between them made way. It had no learned potential, hops or settling, so how fast its form arises is unknown, and charge 0 wasn't started from it. A hop moves an O or H by over 1.5 Å to another site, or changes what an H is bonded to. It keeps any trapped electrons at every minimum and saddle on its way, and in r²SCAN has a barrier back of at least 0.15 eV. Its barrier is r²SCAN's highest saddle over the start, with no zero-point energy or correction for images. Where it has several, those within 0.1 eV of that one were tested too, and some lower ones, as where its prefactor is large. Its rate adds the waiting time over any of them that lengthens the wait by a quarter or more in some method. An untested one may still be the slowest. A rate is along that one way, and counts no time in any minimum but the start. A hop's end may fall further. A single hop may be undone, so these aren't the activation energies of diffusion. A hop is a site's lowest of its sort in r²SCAN, even where the defect would sooner ionise. A site has no value where none of that sort was converged, and may have none where its search suggests a lower one, so those that have one needn't be typical. Nor has it one in a method in which the hop is shallow, with a filled level at its start or a counted saddle over the conduction edge or within 0.3 eV of it. Two sites of a cell that give the same values, as where they lead to one form, count once. The methods share their sites, so they can agree on a difference that is only the sites' scatter, and the margin is only about one standard error of a difference. Against the RPA at the same structures, 36 barriers of defects with H were on average 12% lower in r²SCAN, and 7 to 8% in HSE06 and DD-PBE0, while HISS's scattered by 12%. For 24 of bare vacancies, the root mean square difference was 5% in HSE06 and DD-PBE0, 10% in r²SCAN and 14% in HISS. Converged again in cells eight times as large, in r²SCAN at the lower cutoff, 61 barriers moved by 0.10 eV (root mean square; 12% of their mean), and most where the defect rearranges the film widely. Nine more had saddles whose filled level lay over r²SCAN's conduction edge or within 0.3 eV of it, and at least four of those ionised. Even with their electrons kept at the defect, the nine fell by 25% on average (17% in HSE06 at those structures), and two by over 75%. We found no measurement of single hops in a film, or of H⁻'s, so only H⁺'s long-range diffusion was tested. For H⁺ in crystalline In₂O₃, HSE06's diffusivity at 450 °C was 6 times the measured one, within our bar of 30 times, but its activation energy was 44% (0.21 eV) too high, which misses our bar of 25%. In amorphous InGaZnO₄, HSE06's diffusivity (a geometric mean of eight cells) was off from four measured ones by a factor of 12 (from the logarithms' root mean square), within the bar of 30, being about 12 times too low at 100 °C and 19 times too high at 400. Its activation energy was 54% (0.44 eV) over the slope through those four, which misses the bar of 25%, and the other methods' were 46 to 68% over. The search was widened after the first comparison, in which HSE06 had a factor of 14 and 61%. The four are from one study, by way of a later paper's figure, of films rich in H whose ratio we took to be 1:1:1, and don't lie on one line: deuterium's slope up to 200 °C is 0.89 eV, and H's from 300 °C is 1.29. In crystalline ZnO, where we set no bar as measured slopes disagree, HSE06's diffusivity at 300 °C was about 85 times two measured ones, which traps may lower. Models of films' anneals and transistors' drift that were built on like calculations have missed their tests against measurements."], "members": [{"member": "In:Ga:Zn = 2:1:0, cooled at 10 K/ps", "note": "Over 11 of 32 sites, with a standard error of about 0.17. In r²SCAN the defect would probably ionise first at 4 of them, and the hop is shallow at 7 of them, where a larger cell would probably lower its barrier.", "HSE06": 1.24, "DD-PBE0": 1.26, "HISS": 1.45, "HSE06, relaxed": 1.23}, {"member": "In:Ga:Zn = 2:1:1, cooled at 10 K/ps", "note": "Over 8 of 32 sites, with a standard error of about 0.12. In r²SCAN the defect would probably ionise first at 1 of them, and the hop is shallow at 6 of them, where a larger cell would probably lower its barrier.", "HSE06": 1.15, "DD-PBE0": 1.18, "HISS": 1.35, "HSE06, relaxed": 1.15}, {"member": "In:Ga:Zn = 4:2:3, cooled at 10 K/ps", "note": "Over 11 of 24 sites, with a standard error of about 0.14. In r²SCAN the hop is shallow at 6 of them, where a larger cell would probably lower its barrier.", "HSE06": 1.13, "DD-PBE0": 1.16, "HISS": 1.33, "HSE06, relaxed": 1.13}, {"member": "In:Ga:Zn = 2:1:2, cooled at 10 K/ps", "note": "Over 4 of 28 sites, with a standard error of about 0.11. In r²SCAN the defect would probably ionise first at 2 of them, and the hop is shallow at 4 of them, where a larger cell would probably lower its barrier.", "HSE06": 1.59, "DD-PBE0": 1.62, "HISS": 1.82, "HSE06, relaxed": 1.59}, {"member": "In:Ga:Zn = 2:1:3, cooled at 10 K/ps", "note": "Over 11 of 28 sites, with a standard error of about 0.09. In r²SCAN the defect would probably ionise first at 3 of them, and the hop is shallow at 7 of them, where a larger cell would probably lower its barrier.", "HSE06": 1.03, "DD-PBE0": 1.05, "HISS": 1.22, "HSE06, relaxed": 1.03}], "agreement": {"margin": 0.24, "all methods": {"on_each_member's_sign": {"agree": 5, "disagree": 0}, "on_each_pair's_order": {"agree": 4, "disagree": 0, "too_close_to_tell": 6}}, "DD-PBE0 against HSE06": {"on_each_member's_sign": {"agree": 5, "disagree": 0}, "on_each_pair's_order": {"agree": 4, "disagree": 0, "too_close_to_tell": 6}, "mean_difference": 0.026, "mean_absolute_difference_as_percent_of_the_mean_size": 2.1, "mean_absolute_difference_in_changes_between_members_as_percent_of_their_mean_size": 2.4}, "HISS against HSE06": {"on_each_member's_sign": {"agree": 5, "disagree": 0}, "on_each_pair's_order": {"agree": 4, "disagree": 0, "too_close_to_tell": 6}, "mean_difference": 0.206, "mean_absolute_difference_as_percent_of_the_mean_size": 16.8, "mean_absolute_difference_in_changes_between_members_as_percent_of_their_mean_size": 7.3}, "HSE06, relaxed against HSE06": {"on_each_member's_sign": {"agree": 5, "disagree": 0}, "on_each_pair's_order": {"agree": 4, "disagree": 0, "too_close_to_tell": 6}, "mean_difference": -0.002, "mean_absolute_difference_as_percent_of_the_mean_size": 0.2, "mean_absolute_difference_in_changes_between_members_as_percent_of_their_mean_size": 1.6}}}, {"quantity": "the mean over sites of log10 of the rate per second of the lowest hop found at charge −1 (from H on metal to a hydroxyl), at 400 °C", "methods_and_checks": ["Plane-wave PAW DFT, in periodic amorphous cells of about 72 metal atoms that a learned potential quenched and r²SCAN relaxed. r²SCAN found the structures, and the hybrids are single points there. DD-PBE0 has 1/ε∞ of exact exchange, and HISS is a double range-separated hybrid. \"HSE06, relaxed\" is no single point, but has each structure converged again in HSE06. At each charge DFT relaxed starting structures about the site, and for a full shell that stayed there a learned potential proposed more. The lowest form at the site was taken, which needn't be the lowest in the cell. Where hops were searched, it then settled, step by step, into any lower minimum that it reaches with its electrons kept, either over less than 0.2 eV or, if that minimum is no hop away, by a way no higher than its lowest hop. Values are for the settled form unless they say otherwise. H was searched throughout one sphere, of radius 3.5 Å about an O, so its forms lie at different places. At +1 it's a hydroxyl. At −1 it was searched as H⁻ on metal, and separately as a hydroxyl beside two electrons that metals trap within 4.2 Å of the H, and a level takes the lower of those in each method unless it says otherwise. That second search mostly began by drawing two metals together as the O between them made way. It had no learned potential, hops or settling, so how fast its form arises is unknown, and charge 0 wasn't started from it. A hop moves an O or H by over 1.5 Å to another site, or changes what an H is bonded to. It keeps any trapped electrons at every minimum and saddle on its way, and in r²SCAN has a barrier back of at least 0.15 eV. Its barrier is r²SCAN's highest saddle over the start, with no zero-point energy or correction for images. Where it has several, those within 0.1 eV of that one were tested too, and some lower ones, as where its prefactor is large. Its rate adds the waiting time over any of them that lengthens the wait by a quarter or more in some method. An untested one may still be the slowest. A rate is along that one way, and counts no time in any minimum but the start. A hop's end may fall further. A single hop may be undone, so these aren't the activation energies of diffusion. A hop is a site's lowest of its sort in r²SCAN, even where the defect would sooner ionise. A site has no value where none of that sort was converged, and may have none where its search suggests a lower one, so those that have one needn't be typical. Nor has it one in a method in which the hop is shallow, with a filled level at its start or a counted saddle over the conduction edge or within 0.3 eV of it. Rates are from harmonic transition-state theory with quantum modes and no thermal expansion, times Skodje and Truhlar's tunnelling factor for a parabolic barrier. A prefactor is one saddle's rate divided by exp(−barrier/kT), so it includes the zero-point energy, which the barrier leaves out. Every method's rate has r²SCAN's prefactor, in which any other mode within 15 cm⁻¹ of zero counts as 15. Two sites of a cell that give the same values, as where they lead to one form, count once. The methods share their sites, so they can agree on a difference that is only the sites' scatter, and the margin is only about one standard error of a difference. Against the RPA at the same structures, 36 barriers of defects with H were on average 12% lower in r²SCAN, and 7 to 8% in HSE06 and DD-PBE0, while HISS's scattered by 12%. For 24 of bare vacancies, the root mean square difference was 5% in HSE06 and DD-PBE0, 10% in r²SCAN and 14% in HISS. Converged again in cells eight times as large, in r²SCAN at the lower cutoff, 61 barriers moved by 0.10 eV (root mean square; 12% of their mean), and most where the defect rearranges the film widely. Nine more had saddles whose filled level lay over r²SCAN's conduction edge or within 0.3 eV of it, and at least four of those ionised. Even with their electrons kept at the defect, the nine fell by 25% on average (17% in HSE06 at those structures), and two by over 75%. We found no measurement of single hops in a film, or of H⁻'s, so only H⁺'s long-range diffusion was tested. For H⁺ in crystalline In₂O₃, HSE06's diffusivity at 450 °C was 6 times the measured one, within our bar of 30 times, but its activation energy was 44% (0.21 eV) too high, which misses our bar of 25%. In amorphous InGaZnO₄, HSE06's diffusivity (a geometric mean of eight cells) was off from four measured ones by a factor of 12 (from the logarithms' root mean square), within the bar of 30, being about 12 times too low at 100 °C and 19 times too high at 400. Its activation energy was 54% (0.44 eV) over the slope through those four, which misses the bar of 25%, and the other methods' were 46 to 68% over. The search was widened after the first comparison, in which HSE06 had a factor of 14 and 61%. The four are from one study, by way of a later paper's figure, of films rich in H whose ratio we took to be 1:1:1, and don't lie on one line: deuterium's slope up to 200 °C is 0.89 eV, and H's from 300 °C is 1.29. In crystalline ZnO, where we set no bar as measured slopes disagree, HSE06's diffusivity at 300 °C was about 85 times two measured ones, which traps may lower. Models of films' anneals and transistors' drift that were built on like calculations have missed their tests against measurements."], "members": [{"member": "In:Ga:Zn = 2:1:0, cooled at 10 K/ps", "note": "Over 9 of 32 sites, with a standard error of about 1.32. In r²SCAN the defect would probably ionise first at 4 of them, and the hop is shallow at 7 of them, where a larger cell would probably lower its barrier.", "HSE06": 5.0, "DD-PBE0": 4.8, "HISS": 3.3, "HSE06, relaxed": 5.0}, {"member": "In:Ga:Zn = 2:1:1, cooled at 10 K/ps", "note": "Over 8 of 32 sites, with a standard error of about 0.88. In r²SCAN the defect would probably ionise first at 1 of them, and the hop is shallow at 6 of them, where a larger cell would probably lower its barrier.", "HSE06": 5.3, "DD-PBE0": 5.0, "HISS": 3.8, "HSE06, relaxed": 5.2}, {"member": "In:Ga:Zn = 4:2:3, cooled at 10 K/ps", "note": "Over 11 of 24 sites, with a standard error of about 1.03. In r²SCAN the hop is shallow at 6 of them, where a larger cell would probably lower its barrier.", "HSE06": 5.5, "DD-PBE0": 5.3, "HISS": 4.0, "HSE06, relaxed": 5.5}, {"member": "In:Ga:Zn = 2:1:2, cooled at 10 K/ps", "note": "Over 4 of 28 sites, with a standard error of about 0.74. In r²SCAN the defect would probably ionise first at 2 of them, and the hop is shallow at 4 of them, where a larger cell would probably lower its barrier.", "HSE06": 2.3, "DD-PBE0": 2.0, "HISS": 0.5, "HSE06, relaxed": 2.3}, {"member": "In:Ga:Zn = 2:1:3, cooled at 10 K/ps", "note": "Over 11 of 28 sites, with a standard error of about 0.64. In r²SCAN the defect would probably ionise first at 3 of them, and the hop is shallow at 7 of them, where a larger cell would probably lower its barrier.", "HSE06": 6.2, "DD-PBE0": 6.0, "HISS": 4.7, "HSE06, relaxed": 6.2}], "agreement": {"margin": 1.87, "all methods": {"on_each_member's_sign": {"agree": 4, "disagree": 0, "too_close_to_tell": 1}, "on_each_pair's_order": {"agree": 4, "disagree": 0, "too_close_to_tell": 6}}, "DD-PBE0 against HSE06": {"on_each_member's_sign": {"agree": 5, "disagree": 0}, "on_each_pair's_order": {"agree": 4, "disagree": 0, "too_close_to_tell": 6}, "mean_difference": -0.24, "mean_absolute_difference_as_percent_of_the_mean_size": 4.9, "mean_absolute_difference_in_changes_between_members_as_percent_of_their_mean_size": null}, "HISS against HSE06": {"on_each_member's_sign": {"agree": 4, "disagree": 0, "too_close_to_tell": 1}, "on_each_pair's_order": {"agree": 4, "disagree": 0, "too_close_to_tell": 6}, "mean_difference": -1.6, "mean_absolute_difference_as_percent_of_the_mean_size": 32.9, "mean_absolute_difference_in_changes_between_members_as_percent_of_their_mean_size": null}, "HSE06, relaxed against HSE06": {"on_each_member's_sign": {"agree": 5, "disagree": 0}, "on_each_pair's_order": {"agree": 4, "disagree": 0, "too_close_to_tell": 6}, "mean_difference": -0.02, "mean_absolute_difference_as_percent_of_the_mean_size": 0.4, "mean_absolute_difference_in_changes_between_members_as_percent_of_their_mean_size": null}}}]}